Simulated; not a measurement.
{"series": "On fluorides and fluorinated surfaces, SiCl₄ hands one Cl to a metal atom, and leaves with one of the surface's halogen atoms", "what_changes": "the surface", "about": "These values are gathered from the members' own records, and the series may have further members that aren't given here. A pair of members is compared in the methods that have both. The methods disagree on it if two put it in opposite orders, each by more than any stated margin, and it's otherwise too close to tell if one is within that margin. Signs are counted likewise. A percentage is null where the mean size is within the margin. Agreement between methods doesn't show that they're right.", "quantities": [{"quantity": "the barrier from the lowest earlier minimum on the surface to the saddle, in eV", "methods_and_checks": [{"for": ["CaF₂(111)", "GaF₃(01-12) at its fivefold site", "GaF₃(01-12) with one added GaF₃ unit", "GaN(0001), with three F for every four top Ga atoms", "HfF₄(100)", "HfF₄(100) with one added HfF₄ unit", "InF₃(01-12)", "LaF₃(0001)", "LiF(100)", "MgF₂(110)", "ScF₃(100) at its fivefold site", "ScF₃(100) at its sixfold site", "SnF₄(001)", "YF₃(010)", "ZnF₂(110)", "ZnF₂(110) with one added ZnF₂ unit", "amorphous AlF₃", "amorphous AlOF", "amorphous Al₂O₃ with 7.2 F per nm²", "amorphous GaF₃", "amorphous HfF₄", "amorphous HfOF₂", "amorphous HfO₂ with 6.7 F per nm²", "fluorinated anatase TiO₂(101), with 10.3 F per nm²", "fluorinated bixbyite In₂O₃(111), with 3.4 F per nm²", "fluorinated monoclinic HfO₂(-111), with 18.3 F per nm²", "fluorinated monoclinic ZrO₂(-111), with 18.0 F per nm²", "fluorinated rutile SnO₂(110), with 9.3 F per nm²", "fluorinated wurtzite ZnO(10-10), with 11.9 F per nm²", "fluorinated α-Al₂O₃(0001), with 10.2 F per nm²", "fluorinated α-Al₂O₃(0001), with 15.3 F per nm²", "fluorinated β-Ga₂O₃(010), with 11.6 F per nm²", "α-AlF₃(01-12) at its fivefold site", "α-AlF₃(01-12) at its sixfold site", "α-AlF₃(01-12) with one added AlF₃ unit", "α-AlF₃(11-20)", "β-ZrF₄(-111)", "β-ZrF₄(100)", "β-ZrF₄(100) with one added ZrF₄ unit"], "about": "A model of a step in thermal atomic layer etching. Materials and reagents are varied systematically, so this pair needn't be a known or workable etch. A star marks what is bound to the surface. Each gas is the one written molecule, though some would condense or form dimers, as those of Al and Ga do strongly. Plane-wave PAW DFT on slabs in the DFT code, with no zero-point terms. A learned potential proposed the structures, r²SCAN+rVV10 converged them, and any other method is a single point on those. This sort missed our check against the temperatures at which chlorosilanes begin to exchange Cl for F on fluoride powders, which tests only an order. Over 14 cases, the path's highest point over the free reagent in r²SCAN+rVV10 put 16 of 22 like pairs (73%) in the measured order, where the mark was 75% and chance gives 50%. No other reagent or sort of surface was tested. Si(CH₃)₄, which doesn't react, lay above SiCl₄ on 5 of the 5 fluorides that have both values, where the mark was 5 of 6. No single step's measured barrier was found. RPBE has no dispersion term, so can put a state that dispersion binds, as it does a large adsorbed molecule, far too high. The methods' agreement is therefore also counted without it. A search with twice the effort and another seed led DFT to a highest saddle or a product over 0.1 eV lower in 8 of 28 repeated cases (by up to 1.19 eV), and to another sort of outcome in 3. On bare oxides alone, it found a lower one in 4 of 7. "}, {"for": ["amorphous SiO₂ with 4.1 F per nm²", "α-cristobalite SiO₂(101) with 4.9 F per nm²", "β-Si₃N₄(0001) with 6.0 F and 6.0 NH per nm²"], "about": "A model of a step in thermal atomic layer etching. Materials and reagents are varied systematically, so this pair needn't be a known or workable etch. A star marks what is bound to the surface. Each gas is the one written molecule, though some would condense or form dimers, as those of Al and Ga do strongly. Plane-wave PAW DFT on slabs in the DFT code, with no zero-point terms. A learned potential proposed the structures, r²SCAN+rVV10 converged them, and any other method is a single point on those. This sort missed our check against the temperatures at which chlorosilanes begin to exchange Cl for F on fluoride powders, which tests only an order. Over 14 cases, the path's highest point over the free reagent in r²SCAN+rVV10 put 16 of 22 like pairs (73%) in the measured order, where the mark was 75% and chance gives 50%. No other reagent or sort of surface was tested. Si(CH₃)₄, which doesn't react, lay above SiCl₄ on 5 of the 5 fluorides that have both values, where the mark was 5 of 6. No single step's measured barrier was found. RPBE has no dispersion term, so can put a state that dispersion binds, as it does a large adsorbed molecule, far too high. The methods' agreement is therefore also counted without it. A value “on a cluster” is a hybrid's on the slab, corrected to the named method on a cluster that is cut from it, and so isn't independent of that hybrid's. A search with twice the effort and another seed led DFT to a highest saddle or a product over 0.1 eV lower in 8 of 28 repeated cases (by up to 1.19 eV), and to another sort of outcome in 3. On bare oxides alone, it found a lower one in 4 of 7. "}], "members": [{"member": "CaF₂(111)", "note": "F* + SiCl₄ → Cl* + SiFCl₃. Si goes to a bridging F of the same Ca atom.", "r²SCAN+rVV10": 0.36, "HSE06-D3(BJ)": 0.37, "rev-vdW-DF2": 0.49, "RPBE": 0.83, "ωB97M-V": 0.4}, {"member": "GaF₃(01-12) at its fivefold site", "note": "F* + SiCl₄ → Cl* + SiFCl₃. Si goes to a terminal F that isn't bonded to that Ga atom.", "r²SCAN+rVV10": 0.35, "HSE06-D3(BJ)": 0.36, "rev-vdW-DF2": 0.38, "RPBE": 0.7, "ωB97M-V": 0.34}, {"member": "GaF₃(01-12) with one added GaF₃ unit", "note": "F* + SiCl₄ → Cl* + SiFCl₃. Si goes to a bridging F of the same Ga atom. Its own record lists a doubt. It counts from the gas bound at another site.", "r²SCAN+rVV10": 0.76, "HSE06-D3(BJ)": 0.73, "rev-vdW-DF2": 0.68, "RPBE": 0.85, "ωB97M-V": 0.71}, {"member": "GaN(0001), with three F for every four top Ga atoms", "note": "F* + SiCl₄ → Cl* + SiFCl₃. Si goes to a terminal F that isn't bonded to that Ga atom. The path's last stretch only trades one F for another, and may not be needed. The path starts after a move of one of the surface's F, whose barrier is unknown. Its own record lists a doubt. ", "r²SCAN+rVV10": 0.14, "HSE06-D3(BJ)": 0.18, "rev-vdW-DF2": 0.12, "RPBE": 0.27, "ωB97M-V": 0.15}, {"member": "HfF₄(100)", "note": "F* + SiCl₄ → Cl* + SiFCl₃. Si goes to a terminal F of the same Hf atom.", "r²SCAN+rVV10": 0.85, "HSE06-D3(BJ)": 0.83, "rev-vdW-DF2": 0.8, "RPBE": 0.8, "ωB97M-V": 0.86}, {"member": "HfF₄(100) with one added HfF₄ unit", "note": "F* + SiCl₄ → Cl* + SiFCl₃. Si goes to a terminal F of the same Hf atom. Its starting surface lies 0.1 eV above its lowest form. Its own record lists a doubt.", "r²SCAN+rVV10": 0.67, "HSE06-D3(BJ)": 0.67, "rev-vdW-DF2": 0.62, "RPBE": 0.37, "ωB97M-V": 0.72}, {"member": "InF₃(01-12)", "note": "F* + SiCl₄ → Cl* + SiFCl₃. Si goes to a bridging F of the same In atom.", "r²SCAN+rVV10": 0.34, "HSE06-D3(BJ)": 0.37, "rev-vdW-DF2": 0.34, "RPBE": 0.54, "ωB97M-V": 0.33}, {"member": "LaF₃(0001)", "note": "F* + SiCl₄ → Cl* + SiFCl₃. Si goes to a bridging F of the same La atom. Its own record lists a doubt.", "r²SCAN+rVV10": 0.37, "HSE06-D3(BJ)": 0.36, "rev-vdW-DF2": 0.4, "RPBE": 0.68, "ωB97M-V": 0.39}, {"member": "LiF(100)", "note": "F* + SiCl₄ → Cl* + SiFCl₃. Si goes to a bridging F of the same Li atom. The Si–F bond is already made at the path's start, so its saddle is only a later part's, and an earlier one may lie higher. No path was converged up to one of its minima, so a higher saddle may lie there. In r²SCAN+rVV10 another proposed path, which wasn't followed, has a saddle 0.4 eV lower. Its own record lists a doubt.", "r²SCAN+rVV10": 0.98, "HSE06-D3(BJ)": 0.93, "rev-vdW-DF2": 0.99, "RPBE": 1.06, "ωB97M-V": 0.98}, {"member": "MgF₂(110)", "note": "F* + SiCl₄ → Cl* + SiFCl₃. Si goes to a bridging F that isn't bonded to that Mg atom. Once the gas had left, the ligand moved to another atom.", "r²SCAN+rVV10": 0.7, "HSE06-D3(BJ)": 0.71, "rev-vdW-DF2": 0.68, "RPBE": 0.82, "ωB97M-V": 0.68}, {"member": "ScF₃(100) at its fivefold site", "note": "F* + SiCl₄ → Cl* + SiFCl₃. Si goes to a terminal F that isn't bonded to that Sc atom.", "r²SCAN+rVV10": 0.3, "HSE06-D3(BJ)": 0.36, "rev-vdW-DF2": 0.35, "RPBE": 0.73, "ωB97M-V": 0.26}, {"member": "ScF₃(100) at its sixfold site", "note": "F* + SiCl₄ → Cl* + SiFCl₃. Si goes to a terminal F of the same Sc atom.", "r²SCAN+rVV10": 0.3, "HSE06-D3(BJ)": 0.46, "rev-vdW-DF2": 0.45, "RPBE": 0.92, "ωB97M-V": 0.27}, {"member": "SnF₄(001)", "note": "F* + SiCl₄ → Cl* + SiFCl₃. Si goes to a terminal F of the same Sn atom.", "r²SCAN+rVV10": 1.01, "HSE06-D3(BJ)": 1.09, "rev-vdW-DF2": 0.96, "RPBE": 1.32, "ωB97M-V": 1.05}, {"member": "YF₃(010)", "note": "F* + SiCl₄ → Cl* + SiFCl₃. Si goes to a bridging F of the same Y atom.", "r²SCAN+rVV10": 0.76, "HSE06-D3(BJ)": 0.72, "rev-vdW-DF2": 0.8, "RPBE": 1.02, "ωB97M-V": 0.79}, {"member": "ZnF₂(110)", "note": "F* + SiCl₄ → Cl* + SiFCl₃. Si goes to a bridging F that isn't bonded to that Zn atom.", "r²SCAN+rVV10": 0.66, "HSE06-D3(BJ)": 0.65, "rev-vdW-DF2": 0.61, "RPBE": 0.67, "ωB97M-V": 0.6}, {"member": "ZnF₂(110) with one added ZnF₂ unit", "note": "F* + SiCl₄ → Cl* + SiFCl₃. Si goes to a bridging F of the same Zn atom. Another pose relaxed to a reacted state, so there may be an easier way. In r²SCAN+rVV10 this path's own products lie 0.1 eV above the saddle. Its own record lists a doubt.", "r²SCAN+rVV10": 0.17, "HSE06-D3(BJ)": 0.14, "rev-vdW-DF2": 0.11, "RPBE": 0.03, "ωB97M-V": 0.12}, {"member": "amorphous AlF₃", "note": "F* + SiCl₄ → Cl* + SiFCl₃. Si goes to a terminal F of the same Al atom. No path was converged up to one of its minima, so a higher saddle may lie there. Its own record lists a doubt. It counts from the gas bound at another site.", "r²SCAN+rVV10": 1.1, "HSE06-D3(BJ)": 1.15, "rev-vdW-DF2": 1.04, "RPBE": 0.96, "ωB97M-V": 1.1}, {"member": "amorphous AlOF", "note": "No reliable value was found."}, {"member": "amorphous Al₂O₃ with 7.2 F per nm²", "note": "F* + SiCl₄ → Cl* + SiFCl₃. Si goes to a terminal F of the same Al atom. It's on the prepared surface, which can rebuild to a lower form. Its own record lists a doubt.", "r²SCAN+rVV10": 0.65, "HSE06-D3(BJ)": 0.73, "rev-vdW-DF2": 0.65, "RPBE": 0.67, "ωB97M-V": 0.69}, {"member": "amorphous GaF₃", "note": "F* + SiCl₄ → Cl* + SiFCl₃. Si goes to a terminal F of the same Ga atom. Its own record lists a doubt.", "r²SCAN+rVV10": 0.38, "HSE06-D3(BJ)": 0.53, "rev-vdW-DF2": 0.42, "ωB97M-V": 0.42}, {"member": "amorphous HfF₄", "note": "F* + SiCl₄ → Cl* + SiFCl₃. Si goes to a terminal F of the same Hf atom. Its own record lists a doubt.", "r²SCAN+rVV10": 0.61, "HSE06-D3(BJ)": 0.72, "rev-vdW-DF2": 0.71, "RPBE": 1.03, "ωB97M-V": 0.66}, {"member": "amorphous HfOF₂", "note": "F* + SiCl₄ → Cl* + SiFCl₃. Si goes to a bridging F of the same Hf atom. The path starts after a move of one of the surface's F, whose barrier is unknown. Its starting surface lies 0.2 eV above its lowest form. Its own record lists a doubt.", "r²SCAN+rVV10": 1.09, "HSE06-D3(BJ)": 0.98, "rev-vdW-DF2": 0.93, "RPBE": 0.75, "ωB97M-V": 1.07}, {"member": "amorphous HfO₂ with 6.7 F per nm²", "note": "F* + SiCl₄ → Cl* + SiFCl₃. Si goes to a terminal F of the same Hf atom. The whole face can rebuild to a lower form. Its starting surface lies 0.2 eV above its lowest form. Its own record lists a doubt. It counts from the gas bound at another site.", "r²SCAN+rVV10": 0.88, "HSE06-D3(BJ)": 1.05, "rev-vdW-DF2": 0.9, "RPBE": 0.73, "ωB97M-V": 0.95}, {"member": "amorphous SiO₂ with 4.1 F per nm²", "note": "F* + SiCl₄ → Cl* + SiFCl₃. Si goes to a terminal F of the same Si atom. It's on the prepared surface, which can rebuild to a lower form. Its own record lists a doubt.", "r²SCAN+rVV10": 2.13, "CCSD(T) on a cluster": 2.36, "HSE06-D3(BJ)": 2.22, "rev-vdW-DF2": 2.05, "RPBE": 2.03, "ωB97M-V": 2.18}, {"member": "fluorinated anatase TiO₂(101), with 10.3 F per nm²", "note": "F* + SiCl₄ → Cl* + SiFCl₃. Si goes to a terminal F of the same Ti atom.", "r²SCAN+rVV10": 1.36, "HSE06-D3(BJ)": 1.48, "rev-vdW-DF2": 1.36, "RPBE": 1.88, "ωB97M-V": 1.48}, {"member": "fluorinated bixbyite In₂O₃(111), with 3.4 F per nm²", "note": "No reliable value was found."}, {"member": "fluorinated monoclinic HfO₂(-111), with 18.3 F per nm²", "note": "F* + SiCl₄ → Cl* + SiFCl₃. Si goes to a terminal F of the same Hf atom. It's on the prepared surface, which can rebuild to a lower form. Its own record lists a doubt.", "r²SCAN+rVV10": 1.12, "HSE06-D3(BJ)": 1.17, "rev-vdW-DF2": 1.16, "RPBE": 1.64, "ωB97M-V": 1.1}, {"member": "fluorinated monoclinic ZrO₂(-111), with 18.0 F per nm²", "note": "F* + SiCl₄ → Cl* + SiFCl₃. Si goes to a terminal F that isn't bonded to that Zr atom. The path starts after a move of one of the surface's F, whose barrier is unknown. No path was converged up to one of its minima, so a higher saddle may lie there. It's on the prepared surface, which can rebuild to a lower form. Its own record lists a doubt.", "r²SCAN+rVV10": 0.91, "HSE06-D3(BJ)": 0.98, "rev-vdW-DF2": 1.04, "RPBE": 2.04, "ωB97M-V": 0.83}, {"member": "fluorinated rutile SnO₂(110), with 9.3 F per nm²", "note": "F* + SiCl₄ → Cl* + SiFCl₃. Si goes to a terminal F of the same Sn atom. Its own record lists a doubt.", "r²SCAN+rVV10": 1.14, "HSE06-D3(BJ)": 1.24, "rev-vdW-DF2": 1.12, "RPBE": 1.68}, {"member": "fluorinated wurtzite ZnO(10-10), with 11.9 F per nm²", "note": "F* + SiCl₄ → Cl* + SiFCl₃. Si goes to a bridging F of the same Zn atom. It's on the prepared surface, which can rebuild to a lower form.", "r²SCAN+rVV10": 0.56, "HSE06-D3(BJ)": 0.61, "rev-vdW-DF2": 0.6, "RPBE": 0.84, "ωB97M-V": 0.6}, {"member": "fluorinated α-Al₂O₃(0001), with 10.2 F per nm²", "note": "F* + SiCl₄ → Cl* + SiFCl₃. Si goes to a terminal F of the same Al atom. It's on the prepared surface, which can rebuild to a lower form. Its own record lists a doubt.", "r²SCAN+rVV10": 0.49, "HSE06-D3(BJ)": 0.49, "rev-vdW-DF2": 0.47, "RPBE": 0.69, "ωB97M-V": 0.51}, {"member": "fluorinated α-Al₂O₃(0001), with 15.3 F per nm²", "note": "F* + SiCl₄ → Cl* + SiFCl₃. Si goes to a bridging F of the same Al atom. The path also pulls the metal atom from its site. No path was converged up to one of its minima, so a higher saddle may lie there. Its path ends far above the lowest product."}, {"member": "fluorinated β-Ga₂O₃(010), with 11.6 F per nm²", "note": "F* + SiCl₄ → Cl* + SiFCl₃. Si goes to a terminal F that isn't bonded to that Ga atom. The Si–F bond forms before the path's start. A rough scan in DFT found no higher saddle on the way into that adduct. Once the gas had left, the ligand moved to another atom. It's on the prepared surface, which can rebuild to a lower form. Its own record lists a doubt.", "r²SCAN+rVV10": 0.41, "HSE06-D3(BJ)": 0.42, "rev-vdW-DF2": 0.38, "RPBE": 0.4, "ωB97M-V": 0.39}, {"member": "α-AlF₃(01-12) at its fivefold site", "note": "F* + SiCl₄ → Cl* + SiFCl₃. Si goes to a terminal F that isn't bonded to that Al atom. In r²SCAN+rVV10 this path's own products lie 0.2 eV above the saddle. Once the gas had left, the ligand moved to another atom.", "r²SCAN+rVV10": 0.27, "HSE06-D3(BJ)": 0.38, "rev-vdW-DF2": 0.36, "RPBE": 0.83, "ωB97M-V": 0.26}, {"member": "α-AlF₃(01-12) at its sixfold site", "note": "F* + SiCl₄ → Cl* + SiFCl₃. Si goes to a terminal F of the same Al atom. The path starts after a move of one of the surface's F, whose barrier is unknown. No path was converged up to one of its minima, so a higher saddle may lie there. Its path's highest saddle is another motion's."}, {"member": "α-AlF₃(01-12) with one added AlF₃ unit", "note": "F* + SiCl₄ → Cl* + SiFCl₃. Si goes to a bridging F of the same Al atom. In r²SCAN+rVV10 this path's own products lie 0.2 eV above the saddle. No path was converged up to one of its minima, so a higher saddle may lie there. Its own record lists a doubt. It counts from the gas bound at another site.", "r²SCAN+rVV10": 1.25, "HSE06-D3(BJ)": 1.29, "rev-vdW-DF2": 1.2, "RPBE": 1.33, "ωB97M-V": 1.19}, {"member": "α-AlF₃(11-20)", "note": "F* + SiCl₄ → Cl* + SiFCl₃. Si goes to a terminal F of the same Al atom. In r²SCAN+rVV10 this path's own products lie 0.2 eV above the saddle.", "r²SCAN+rVV10": 0.31, "HSE06-D3(BJ)": 0.35, "rev-vdW-DF2": 0.39, "RPBE": 0.68, "ωB97M-V": 0.33}, {"member": "α-cristobalite SiO₂(101) with 4.9 F per nm²", "note": "F* + SiCl₄ → Cl* + SiFCl₃. Si goes to a terminal F of the same Si atom.", "r²SCAN+rVV10": 2.12, "CCSD(T) on a cluster": 2.33, "HSE06-D3(BJ)": 2.14, "rev-vdW-DF2": 2.03, "RPBE": 2.32, "ωB97M-V": 2.14}, {"member": "β-Si₃N₄(0001) with 6.0 F and 6.0 NH per nm²", "note": "F* + SiCl₄ → Cl* + SiFCl₃. Si goes to a terminal F of the same Si atom. Its own record lists a doubt.", "r²SCAN+rVV10": 2.39, "CCSD(T) on a cluster": 2.55, "HSE06-D3(BJ)": 2.39, "rev-vdW-DF2": 2.3, "RPBE": 2.94, "ωB97M-V": 2.38}, {"member": "β-ZrF₄(-111)", "note": "F* + SiCl₄ → Cl* + SiFCl₃. Si goes to a terminal F of the same Zr atom.", "r²SCAN+rVV10": 0.97, "HSE06-D3(BJ)": 1.03, "rev-vdW-DF2": 0.98, "RPBE": 0.93, "ωB97M-V": 1.03}, {"member": "β-ZrF₄(100)", "note": "F* + SiCl₄ → Cl* + SiFCl₃. Si goes to a terminal F that isn't bonded to that Zr atom. Its own record lists a doubt.", "r²SCAN+rVV10": 0.84, "HSE06-D3(BJ)": 0.88, "rev-vdW-DF2": 0.9, "RPBE": 1.17, "ωB97M-V": 0.86}, {"member": "β-ZrF₄(100) with one added ZrF₄ unit", "note": "F* + SiCl₄ → Cl* + SiFCl₃. Si goes to a terminal F of the same Zr atom. Its starting surface lies 0.1 eV above its lowest form. Its own record lists a doubt. It counts from the gas bound at another site.", "r²SCAN+rVV10": 0.76, "HSE06-D3(BJ)": 0.76, "rev-vdW-DF2": 0.7, "RPBE": 0.31, "ωB97M-V": 0.84}]}, {"quantity": "the largest rise on the whole way from the reactants to the products, any desorption included, in eV", "methods_and_checks": [{"for": ["CaF₂(111)", "GaF₃(01-12) at its fivefold site", "GaF₃(01-12) with one added GaF₃ unit", "GaN(0001), with three F for every four top Ga atoms", "HfF₄(100)", "HfF₄(100) with one added HfF₄ unit", "InF₃(01-12)", "LaF₃(0001)", "LiF(100)", "MgF₂(110)", "ScF₃(100) at its fivefold site", "ScF₃(100) at its sixfold site", "SnF₄(001)", "YF₃(010)", "ZnF₂(110)", "ZnF₂(110) with one added ZnF₂ unit", "amorphous AlF₃", "amorphous AlOF", "amorphous Al₂O₃ with 7.2 F per nm²", "amorphous GaF₃", "amorphous HfF₄", "amorphous HfOF₂", "amorphous HfO₂ with 6.7 F per nm²", "fluorinated anatase TiO₂(101), with 10.3 F per nm²", "fluorinated bixbyite In₂O₃(111), with 3.4 F per nm²", "fluorinated monoclinic HfO₂(-111), with 18.3 F per nm²", "fluorinated monoclinic ZrO₂(-111), with 18.0 F per nm²", "fluorinated rutile SnO₂(110), with 9.3 F per nm²", "fluorinated wurtzite ZnO(10-10), with 11.9 F per nm²", "fluorinated α-Al₂O₃(0001), with 10.2 F per nm²", "fluorinated α-Al₂O₃(0001), with 15.3 F per nm²", "fluorinated β-Ga₂O₃(010), with 11.6 F per nm²", "α-AlF₃(01-12) at its fivefold site", "α-AlF₃(01-12) at its sixfold site", "α-AlF₃(01-12) with one added AlF₃ unit", "α-AlF₃(11-20)", "β-ZrF₄(-111)", "β-ZrF₄(100)", "β-ZrF₄(100) with one added ZrF₄ unit"], "about": "A model of a step in thermal atomic layer etching. Materials and reagents are varied systematically, so this pair needn't be a known or workable etch. A star marks what is bound to the surface. Each gas is the one written molecule, though some would condense or form dimers, as those of Al and Ga do strongly. Plane-wave PAW DFT on slabs in the DFT code, with no zero-point terms. A learned potential proposed the structures, r²SCAN+rVV10 converged them, and any other method is a single point on those. This sort missed our check against the temperatures at which chlorosilanes begin to exchange Cl for F on fluoride powders, which tests only an order. Over 14 cases, the path's highest point over the free reagent in r²SCAN+rVV10 put 16 of 22 like pairs (73%) in the measured order, where the mark was 75% and chance gives 50%. No other reagent or sort of surface was tested. Si(CH₃)₄, which doesn't react, lay above SiCl₄ on 5 of the 5 fluorides that have both values, where the mark was 5 of 6. No single step's measured barrier was found. RPBE has no dispersion term, so can put a state that dispersion binds, as it does a large adsorbed molecule, far too high. The methods' agreement is therefore also counted without it. A search with twice the effort and another seed led DFT to a highest saddle or a product over 0.1 eV lower in 8 of 28 repeated cases (by up to 1.19 eV), and to another sort of outcome in 3. On bare oxides alone, it found a lower one in 4 of 7. "}, {"for": ["amorphous SiO₂ with 4.1 F per nm²", "α-cristobalite SiO₂(101) with 4.9 F per nm²", "β-Si₃N₄(0001) with 6.0 F and 6.0 NH per nm²"], "about": "A model of a step in thermal atomic layer etching. Materials and reagents are varied systematically, so this pair needn't be a known or workable etch. A star marks what is bound to the surface. Each gas is the one written molecule, though some would condense or form dimers, as those of Al and Ga do strongly. Plane-wave PAW DFT on slabs in the DFT code, with no zero-point terms. A learned potential proposed the structures, r²SCAN+rVV10 converged them, and any other method is a single point on those. This sort missed our check against the temperatures at which chlorosilanes begin to exchange Cl for F on fluoride powders, which tests only an order. Over 14 cases, the path's highest point over the free reagent in r²SCAN+rVV10 put 16 of 22 like pairs (73%) in the measured order, where the mark was 75% and chance gives 50%. No other reagent or sort of surface was tested. Si(CH₃)₄, which doesn't react, lay above SiCl₄ on 5 of the 5 fluorides that have both values, where the mark was 5 of 6. No single step's measured barrier was found. RPBE has no dispersion term, so can put a state that dispersion binds, as it does a large adsorbed molecule, far too high. The methods' agreement is therefore also counted without it. A value “on a cluster” is a hybrid's on the slab, corrected to the named method on a cluster that is cut from it, and so isn't independent of that hybrid's. A search with twice the effort and another seed led DFT to a highest saddle or a product over 0.1 eV lower in 8 of 28 repeated cases (by up to 1.19 eV), and to another sort of outcome in 3. On bare oxides alone, it found a lower one in 4 of 7. "}], "members": [{"member": "CaF₂(111)", "note": "F* + SiCl₄ → Cl* + SiFCl₃. Si goes to a bridging F of the same Ca atom.", "r²SCAN+rVV10": 0.52, "HSE06-D3(BJ)": 0.59, "rev-vdW-DF2": 0.49, "RPBE": 1.13, "ωB97M-V": 0.5}, {"member": "GaF₃(01-12) at its fivefold site", "note": "F* + SiCl₄ → Cl* + SiFCl₃. Si goes to a terminal F that isn't bonded to that Ga atom. In r²SCAN+rVV10 it is the leaving molecule's desorption (with any later settling of the surface), after the exchange, from the most strongly bound state that a separate search found, into which no path was calculated. Along the path alone it's 0.54 eV.", "r²SCAN+rVV10": 1.01, "HSE06-D3(BJ)": 0.88, "rev-vdW-DF2": 0.74, "RPBE": 1.13, "ωB97M-V": 0.97}, {"member": "GaF₃(01-12) with one added GaF₃ unit", "note": "F* + SiCl₄ → Cl* + SiFCl₃. Si goes to a bridging F of the same Ga atom. A rearrangement probably hides the desorption's cost, so it may be far too low. Its own record lists a doubt. It counts from the gas bound at another site.", "r²SCAN+rVV10": 0.76, "HSE06-D3(BJ)": 0.73, "rev-vdW-DF2": 0.68, "RPBE": 1.31, "ωB97M-V": 0.71}, {"member": "GaN(0001), with three F for every four top Ga atoms", "note": "F* + SiCl₄ → Cl* + SiFCl₃. Si goes to a terminal F that isn't bonded to that Ga atom. The path's last stretch only trades one F for another, and may not be needed. The path starts after a move of one of the surface's F, whose barrier is unknown. Its rise runs up to a product that has a lower form."}, {"member": "HfF₄(100)", "note": "F* + SiCl₄ → Cl* + SiFCl₃. Si goes to a terminal F of the same Hf atom.", "r²SCAN+rVV10": 0.85, "HSE06-D3(BJ)": 0.83, "rev-vdW-DF2": 0.8, "RPBE": 1.44, "ωB97M-V": 0.86}, {"member": "HfF₄(100) with one added HfF₄ unit", "note": "F* + SiCl₄ → Cl* + SiFCl₃. Si goes to a terminal F of the same Hf atom. Its starting surface lies 0.1 eV above its lowest form. In r²SCAN+rVV10 it is the leaving molecule's desorption (with any later settling of the surface), after the exchange, from the most strongly bound state that was found, into which no path was calculated. Along the path alone it's 0.68 eV. Its own record lists a doubt.", "r²SCAN+rVV10": 0.82, "HSE06-D3(BJ)": 0.75, "rev-vdW-DF2": 0.62, "RPBE": 1.11, "ωB97M-V": 0.82}, {"member": "InF₃(01-12)", "note": "F* + SiCl₄ → Cl* + SiFCl₃. Si goes to a bridging F of the same In atom. In r²SCAN+rVV10 it is the leaving molecule's desorption (with any later settling of the surface), after the exchange, from the most strongly bound state that a separate search found, into which no path was calculated. Along the path alone it's 0.34 eV.", "rev-vdW-DF2": 0.34, "RPBE": 0.91, "ωB97M-V": 0.43}, {"member": "LaF₃(0001)", "note": "No reliable value was found."}, {"member": "LiF(100)", "note": "F* + SiCl₄ → Cl* + SiFCl₃. Si goes to a bridging F of the same Li atom. The Si–F bond is already made at the path's start, so its saddle is only a later part's, and an earlier one may lie higher. No path was converged up to one of its minima, so a higher saddle may lie there. In r²SCAN+rVV10 another proposed path, which wasn't followed, has a saddle 0.4 eV lower. Its own record lists a doubt.", "r²SCAN+rVV10": 0.98, "HSE06-D3(BJ)": 0.93, "rev-vdW-DF2": 0.99, "RPBE": 1.33, "ωB97M-V": 0.98}, {"member": "MgF₂(110)", "note": "F* + SiCl₄ → Cl* + SiFCl₃. Si goes to a bridging F that isn't bonded to that Mg atom. Once the gas had left, the ligand moved to another atom. In r²SCAN+rVV10 it is the leaving molecule's desorption (with any later settling of the surface), after the exchange, from the most strongly bound state that a separate search found, into which no path was calculated. Along the path alone it's 0.70 eV.", "r²SCAN+rVV10": 0.94, "HSE06-D3(BJ)": 0.98, "rev-vdW-DF2": 0.76, "RPBE": 1.05, "ωB97M-V": 0.91}, {"member": "ScF₃(100) at its fivefold site", "note": "F* + SiCl₄ → Cl* + SiFCl₃. Si goes to a terminal F that isn't bonded to that Sc atom. In r²SCAN+rVV10 it is the leaving molecule's desorption (with any later settling of the surface), after the exchange, from the most strongly bound state that a separate search found, into which no path was calculated. Along the path alone it's 0.37 eV.", "r²SCAN+rVV10": 0.84, "HSE06-D3(BJ)": 0.85, "rev-vdW-DF2": 0.69, "RPBE": 0.96, "ωB97M-V": 0.85}, {"member": "ScF₃(100) at its sixfold site", "note": "F* + SiCl₄ → Cl* + SiFCl₃. Si goes to a terminal F of the same Sc atom. In r²SCAN+rVV10 it is the leaving molecule's desorption (with any later settling of the surface), after the exchange, from the most strongly bound state that a separate search found, into which no path was calculated. Along the path alone it's 0.66 eV.", "r²SCAN+rVV10": 0.82, "HSE06-D3(BJ)": 0.84, "rev-vdW-DF2": 0.66, "RPBE": 1.17, "ωB97M-V": 0.82}, {"member": "SnF₄(001)", "note": "F* + SiCl₄ → Cl* + SiFCl₃. Si goes to a terminal F of the same Sn atom.", "r²SCAN+rVV10": 1.01, "HSE06-D3(BJ)": 1.09, "rev-vdW-DF2": 0.96, "RPBE": 1.74, "ωB97M-V": 1.05}, {"member": "YF₃(010)", "note": "F* + SiCl₄ → Cl* + SiFCl₃. Si goes to a bridging F of the same Y atom.", "r²SCAN+rVV10": 0.76, "HSE06-D3(BJ)": 0.72, "rev-vdW-DF2": 0.8, "RPBE": 1.4, "ωB97M-V": 0.79}, {"member": "ZnF₂(110)", "note": "F* + SiCl₄ → Cl* + SiFCl₃. Si goes to a bridging F that isn't bonded to that Zn atom. In r²SCAN+rVV10 it is the leaving molecule's desorption (with any later settling of the surface), after the exchange, from the most strongly bound state that a separate search found, into which no path was calculated. Along the path alone it's 0.66 eV.", "r²SCAN+rVV10": 0.89, "HSE06-D3(BJ)": 0.85, "rev-vdW-DF2": 0.61, "RPBE": 1.04, "ωB97M-V": 0.79}, {"member": "ZnF₂(110) with one added ZnF₂ unit", "note": "F* + SiCl₄ → Cl* + SiFCl₃. Si goes to a bridging F of the same Zn atom. Another pose relaxed to a reacted state, so there may be an easier way. In r²SCAN+rVV10 this path's own products lie 0.1 eV above the saddle. Its path ends far above the lowest product."}, {"member": "amorphous AlF₃", "note": "F* + SiCl₄ → Cl* + SiFCl₃. Si goes to a terminal F of the same Al atom. No path was converged up to one of its minima, so a higher saddle may lie there. Its own record lists a doubt. It counts from the gas bound at another site.", "r²SCAN+rVV10": 1.1, "HSE06-D3(BJ)": 1.15, "rev-vdW-DF2": 1.04, "RPBE": 1.14, "ωB97M-V": 1.1}, {"member": "amorphous AlOF", "note": "No reliable value was found."}, {"member": "amorphous Al₂O₃ with 7.2 F per nm²", "note": "F* + SiCl₄ → Cl* + SiFCl₃. Si goes to a terminal F of the same Al atom. It's on the prepared surface, which can rebuild to a lower form. Its own record lists a doubt.", "r²SCAN+rVV10": 0.65, "HSE06-D3(BJ)": 0.73, "rev-vdW-DF2": 0.65, "RPBE": 0.88, "ωB97M-V": 0.69}, {"member": "amorphous GaF₃", "note": "F* + SiCl₄ → Cl* + SiFCl₃. Si goes to a terminal F of the same Ga atom. Its own record lists a doubt. ", "HSE06-D3(BJ)": 0.53, "rev-vdW-DF2": 0.42, "RPBE": 0.73, "ωB97M-V": 0.43}, {"member": "amorphous HfF₄", "note": "F* + SiCl₄ → Cl* + SiFCl₃. Si goes to a terminal F of the same Hf atom. Its own record lists a doubt.", "r²SCAN+rVV10": 0.61, "HSE06-D3(BJ)": 0.72, "rev-vdW-DF2": 0.71, "RPBE": 1.35, "ωB97M-V": 0.66}, {"member": "amorphous HfOF₂", "note": "F* + SiCl₄ → Cl* + SiFCl₃. Si goes to a bridging F of the same Hf atom. The path starts after a move of one of the surface's F, whose barrier is unknown. Its starting surface lies 0.2 eV above its lowest form. Its own record lists a doubt.", "r²SCAN+rVV10": 1.09, "HSE06-D3(BJ)": 0.98, "rev-vdW-DF2": 0.93, "RPBE": 1.45, "ωB97M-V": 1.07}, {"member": "amorphous HfO₂ with 6.7 F per nm²", "note": "F* + SiCl₄ → Cl* + SiFCl₃. Si goes to a terminal F of the same Hf atom. The whole face can rebuild to a lower form. Its starting surface lies 0.2 eV above its lowest form. Its own record lists a doubt. It counts from the gas bound at another site.", "r²SCAN+rVV10": 0.88, "HSE06-D3(BJ)": 1.05, "rev-vdW-DF2": 0.9, "RPBE": 1.06, "ωB97M-V": 0.95}, {"member": "amorphous SiO₂ with 4.1 F per nm²", "note": "F* + SiCl₄ → Cl* + SiFCl₃. Si goes to a terminal F of the same Si atom. It's on the prepared surface, which can rebuild to a lower form. Its own record lists a doubt.", "r²SCAN+rVV10": 2.13, "CCSD(T) on a cluster": 2.36, "HSE06-D3(BJ)": 2.22, "rev-vdW-DF2": 2.05, "RPBE": 2.43, "ωB97M-V": 2.18}, {"member": "fluorinated anatase TiO₂(101), with 10.3 F per nm²", "note": "F* + SiCl₄ → Cl* + SiFCl₃. Si goes to a terminal F of the same Ti atom.", "r²SCAN+rVV10": 1.36, "HSE06-D3(BJ)": 1.48, "rev-vdW-DF2": 1.36, "RPBE": 2.13, "ωB97M-V": 1.48}, {"member": "fluorinated bixbyite In₂O₃(111), with 3.4 F per nm²", "note": "No reliable value was found."}, {"member": "fluorinated monoclinic HfO₂(-111), with 18.3 F per nm²", "note": "F* + SiCl₄ → Cl* + SiFCl₃. Si goes to a terminal F of the same Hf atom. It's on the prepared surface, which can rebuild to a lower form. Its path ends far above the lowest product."}, {"member": "fluorinated monoclinic ZrO₂(-111), with 18.0 F per nm²", "note": "F* + SiCl₄ → Cl* + SiFCl₃. Si goes to a terminal F that isn't bonded to that Zr atom. The path starts after a move of one of the surface's F, whose barrier is unknown. No path was converged up to one of its minima, so a higher saddle may lie there. A rearrangement probably hides the desorption's cost, so it may be far too low. It's on the prepared surface, which can rebuild to a lower form. Its own record lists a doubt.", "r²SCAN+rVV10": 0.91, "HSE06-D3(BJ)": 0.98, "rev-vdW-DF2": 1.04, "RPBE": 2.36, "ωB97M-V": 0.83}, {"member": "fluorinated rutile SnO₂(110), with 9.3 F per nm²", "note": "F* + SiCl₄ → Cl* + SiFCl₃. Si goes to a terminal F of the same Sn atom. Its own record lists a doubt.", "r²SCAN+rVV10": 1.14, "HSE06-D3(BJ)": 1.24, "rev-vdW-DF2": 1.12, "RPBE": 1.97}, {"member": "fluorinated wurtzite ZnO(10-10), with 11.9 F per nm²", "note": "F* + SiCl₄ → Cl* + SiFCl₃. Si goes to a bridging F of the same Zn atom. It's on the prepared surface, which can rebuild to a lower form.", "r²SCAN+rVV10": 0.56, "HSE06-D3(BJ)": 0.61, "rev-vdW-DF2": 0.6, "RPBE": 1.24, "ωB97M-V": 0.6}, {"member": "fluorinated α-Al₂O₃(0001), with 10.2 F per nm²", "note": "F* + SiCl₄ → Cl* + SiFCl₃. Si goes to a terminal F of the same Al atom. It's on the prepared surface, which can rebuild to a lower form. Its own record lists a doubt.", "r²SCAN+rVV10": 0.53, "HSE06-D3(BJ)": 0.54, "rev-vdW-DF2": 0.47, "RPBE": 1.15, "ωB97M-V": 0.54}, {"member": "fluorinated α-Al₂O₃(0001), with 15.3 F per nm²", "note": "F* + SiCl₄ → Cl* + SiFCl₃. Si goes to a bridging F of the same Al atom. The path also pulls the metal atom from its site. No path was converged up to one of its minima, so a higher saddle may lie there. Its path ends far above the lowest product."}, {"member": "fluorinated β-Ga₂O₃(010), with 11.6 F per nm²", "note": "F* + SiCl₄ → Cl* + SiFCl₃. Si goes to a terminal F that isn't bonded to that Ga atom. The Si–F bond forms before the path's start. A rough scan in DFT found no higher saddle on the way into that adduct. Once the gas had left, the ligand moved to another atom. A rearrangement probably hides the desorption's cost, so it may be far too low. It's on the prepared surface, which can rebuild to a lower form. In r²SCAN+rVV10 it is the leaving molecule's desorption (with any later settling of the surface), after the exchange, from the most strongly bound state that a separate search found, into which no path was calculated. Along the path alone it's 0.41 eV. Its own record lists a doubt.", "r²SCAN+rVV10": 0.78, "HSE06-D3(BJ)": 0.71, "rev-vdW-DF2": 0.52, "RPBE": 1.08, "ωB97M-V": 0.77}, {"member": "α-AlF₃(01-12) at its fivefold site", "note": "F* + SiCl₄ → Cl* + SiFCl₃. Si goes to a terminal F that isn't bonded to that Al atom. In r²SCAN+rVV10 this path's own products lie 0.2 eV above the saddle. Once the gas had left, the ligand moved to another atom. In r²SCAN+rVV10 it is the leaving molecule's desorption (with any later settling of the surface), after the exchange, from the most strongly bound state that a separate search found, into which no path was calculated. Along the path alone it's 0.50 eV.", "r²SCAN+rVV10": 1.18, "HSE06-D3(BJ)": 1.08, "rev-vdW-DF2": 0.94, "RPBE": 1.22, "ωB97M-V": 1.15}, {"member": "α-AlF₃(01-12) at its sixfold site", "note": "F* + SiCl₄ → Cl* + SiFCl₃. Si goes to a terminal F of the same Al atom. The path starts after a move of one of the surface's F, whose barrier is unknown. No path was converged up to one of its minima, so a higher saddle may lie there. Its own record lists a doubt.", "r²SCAN+rVV10": 1.09, "HSE06-D3(BJ)": 1.0, "rev-vdW-DF2": 0.85, "RPBE": 0.99, "ωB97M-V": 1.07}, {"member": "α-AlF₃(01-12) with one added AlF₃ unit", "note": "F* + SiCl₄ → Cl* + SiFCl₃. Si goes to a bridging F of the same Al atom. In r²SCAN+rVV10 this path's own products lie 0.2 eV above the saddle. No path was converged up to one of its minima, so a higher saddle may lie there. Its path ends far above the lowest product."}, {"member": "α-AlF₃(11-20)", "note": "F* + SiCl₄ → Cl* + SiFCl₃. Si goes to a terminal F of the same Al atom. In r²SCAN+rVV10 this path's own products lie 0.2 eV above the saddle. In r²SCAN+rVV10 it is the leaving molecule's desorption (with any later settling of the surface), after the exchange, from the most strongly bound state that a separate search found, into which no path was calculated. Along the path alone it's 0.60 eV.", "r²SCAN+rVV10": 0.97, "HSE06-D3(BJ)": 0.89, "rev-vdW-DF2": 0.75, "RPBE": 1.07, "ωB97M-V": 0.94}, {"member": "α-cristobalite SiO₂(101) with 4.9 F per nm²", "note": "F* + SiCl₄ → Cl* + SiFCl₃. Si goes to a terminal F of the same Si atom.", "r²SCAN+rVV10": 2.12, "CCSD(T) on a cluster": 2.33, "HSE06-D3(BJ)": 2.14, "rev-vdW-DF2": 2.03, "RPBE": 2.56, "ωB97M-V": 2.14}, {"member": "β-Si₃N₄(0001) with 6.0 F and 6.0 NH per nm²", "note": "F* + SiCl₄ → Cl* + SiFCl₃. Si goes to a terminal F of the same Si atom. Its own record lists a doubt.", "r²SCAN+rVV10": 2.39, "CCSD(T) on a cluster": 2.55, "HSE06-D3(BJ)": 2.39, "rev-vdW-DF2": 2.3, "RPBE": 3.18, "ωB97M-V": 2.38}, {"member": "β-ZrF₄(-111)", "note": "F* + SiCl₄ → Cl* + SiFCl₃. Si goes to a terminal F of the same Zr atom.", "r²SCAN+rVV10": 0.97, "HSE06-D3(BJ)": 1.03, "rev-vdW-DF2": 0.98, "RPBE": 1.38, "ωB97M-V": 1.03}, {"member": "β-ZrF₄(100)", "note": "F* + SiCl₄ → Cl* + SiFCl₃. Si goes to a terminal F that isn't bonded to that Zr atom. Its own record lists a doubt.", "r²SCAN+rVV10": 0.84, "HSE06-D3(BJ)": 0.88, "rev-vdW-DF2": 0.9, "RPBE": 1.84, "ωB97M-V": 0.86}, {"member": "β-ZrF₄(100) with one added ZrF₄ unit", "note": "F* + SiCl₄ → Cl* + SiFCl₃. Si goes to a terminal F of the same Zr atom. Its starting surface lies 0.1 eV above its lowest form. Its own record lists a doubt. It counts from the gas bound at another site.", "r²SCAN+rVV10": 0.76, "HSE06-D3(BJ)": 0.76, "rev-vdW-DF2": 0.7, "RPBE": 1.04, "ωB97M-V": 0.84}]}, {"quantity": "the saddle's energy from the gas, in eV", "methods_and_checks": [{"for": ["CaF₂(111)", "GaF₃(01-12) at its fivefold site", "GaF₃(01-12) with one added GaF₃ unit", "GaN(0001), with three F for every four top Ga atoms", "HfF₄(100)", "HfF₄(100) with one added HfF₄ unit", "InF₃(01-12)", "LaF₃(0001)", "LiF(100)", "MgF₂(110)", "ScF₃(100) at its fivefold site", "ScF₃(100) at its sixfold site", "SnF₄(001)", "YF₃(010)", "ZnF₂(110)", "ZnF₂(110) with one added ZnF₂ unit", "amorphous AlF₃", "amorphous AlOF", "amorphous Al₂O₃ with 7.2 F per nm²", "amorphous GaF₃", "amorphous HfF₄", "amorphous HfOF₂", "amorphous HfO₂ with 6.7 F per nm²", "fluorinated anatase TiO₂(101), with 10.3 F per nm²", "fluorinated bixbyite In₂O₃(111), with 3.4 F per nm²", "fluorinated monoclinic HfO₂(-111), with 18.3 F per nm²", "fluorinated monoclinic ZrO₂(-111), with 18.0 F per nm²", "fluorinated rutile SnO₂(110), with 9.3 F per nm²", "fluorinated wurtzite ZnO(10-10), with 11.9 F per nm²", "fluorinated α-Al₂O₃(0001), with 10.2 F per nm²", "fluorinated α-Al₂O₃(0001), with 15.3 F per nm²", "fluorinated β-Ga₂O₃(010), with 11.6 F per nm²", "α-AlF₃(01-12) at its fivefold site", "α-AlF₃(01-12) at its sixfold site", "α-AlF₃(01-12) with one added AlF₃ unit", "α-AlF₃(11-20)", "β-ZrF₄(-111)", "β-ZrF₄(100)", "β-ZrF₄(100) with one added ZrF₄ unit"], "about": "A model of a step in thermal atomic layer etching. Materials and reagents are varied systematically, so this pair needn't be a known or workable etch. A star marks what is bound to the surface. Each gas is the one written molecule, though some would condense or form dimers, as those of Al and Ga do strongly. Plane-wave PAW DFT on slabs in the DFT code, with no zero-point terms. A learned potential proposed the structures, r²SCAN+rVV10 converged them, and any other method is a single point on those. This sort missed our check against the temperatures at which chlorosilanes begin to exchange Cl for F on fluoride powders, which tests only an order. Over 14 cases, the path's highest point over the free reagent in r²SCAN+rVV10 put 16 of 22 like pairs (73%) in the measured order, where the mark was 75% and chance gives 50%. No other reagent or sort of surface was tested. Si(CH₃)₄, which doesn't react, lay above SiCl₄ on 5 of the 5 fluorides that have both values, where the mark was 5 of 6. No single step's measured barrier was found. RPBE has no dispersion term, so can put a state that dispersion binds, as it does a large adsorbed molecule, far too high. The methods' agreement is therefore also counted without it. A search with twice the effort and another seed led DFT to a highest saddle or a product over 0.1 eV lower in 8 of 28 repeated cases (by up to 1.19 eV), and to another sort of outcome in 3. On bare oxides alone, it found a lower one in 4 of 7. "}, {"for": ["amorphous SiO₂ with 4.1 F per nm²", "α-cristobalite SiO₂(101) with 4.9 F per nm²", "β-Si₃N₄(0001) with 6.0 F and 6.0 NH per nm²"], "about": "A model of a step in thermal atomic layer etching. Materials and reagents are varied systematically, so this pair needn't be a known or workable etch. A star marks what is bound to the surface. Each gas is the one written molecule, though some would condense or form dimers, as those of Al and Ga do strongly. Plane-wave PAW DFT on slabs in the DFT code, with no zero-point terms. A learned potential proposed the structures, r²SCAN+rVV10 converged them, and any other method is a single point on those. This sort missed our check against the temperatures at which chlorosilanes begin to exchange Cl for F on fluoride powders, which tests only an order. Over 14 cases, the path's highest point over the free reagent in r²SCAN+rVV10 put 16 of 22 like pairs (73%) in the measured order, where the mark was 75% and chance gives 50%. No other reagent or sort of surface was tested. Si(CH₃)₄, which doesn't react, lay above SiCl₄ on 5 of the 5 fluorides that have both values, where the mark was 5 of 6. No single step's measured barrier was found. RPBE has no dispersion term, so can put a state that dispersion binds, as it does a large adsorbed molecule, far too high. The methods' agreement is therefore also counted without it. A value “on a cluster” is a hybrid's on the slab, corrected to the named method on a cluster that is cut from it, and so isn't independent of that hybrid's. A search with twice the effort and another seed led DFT to a highest saddle or a product over 0.1 eV lower in 8 of 28 repeated cases (by up to 1.19 eV), and to another sort of outcome in 3. On bare oxides alone, it found a lower one in 4 of 7. "}], "members": [{"member": "CaF₂(111)", "note": "F* + SiCl₄ → Cl* + SiFCl₃. Si goes to a bridging F of the same Ca atom.", "r²SCAN+rVV10": -0.15, "HSE06-D3(BJ)": -0.28, "rev-vdW-DF2": 0.11, "RPBE": 1.13, "ωB97M-V": -0.09}, {"member": "GaF₃(01-12) at its fivefold site", "note": "F* + SiCl₄ → Cl* + SiFCl₃. Si goes to a terminal F that isn't bonded to that Ga atom.", "r²SCAN+rVV10": -0.39, "HSE06-D3(BJ)": -0.27, "rev-vdW-DF2": -0.15, "RPBE": 1.13, "ωB97M-V": -0.35}, {"member": "GaF₃(01-12) with one added GaF₃ unit", "note": "F* + SiCl₄ → Cl* + SiFCl₃. Si goes to a bridging F of the same Ga atom. Its own record lists a doubt.", "r²SCAN+rVV10": 0.04, "HSE06-D3(BJ)": 0.11, "rev-vdW-DF2": 0.16, "RPBE": 1.31, "ωB97M-V": 0.05}, {"member": "GaN(0001), with three F for every four top Ga atoms", "note": "F* + SiCl₄ → Cl* + SiFCl₃. Si goes to a terminal F that isn't bonded to that Ga atom. The path's last stretch only trades one F for another, and may not be needed. The path starts after a move of one of the surface's F, whose barrier is unknown. Its own record lists a doubt.", "r²SCAN+rVV10": -0.84, "HSE06-D3(BJ)": -0.82, "rev-vdW-DF2": -0.55, "RPBE": 0.91, "ωB97M-V": -0.85}, {"member": "HfF₄(100)", "note": "F* + SiCl₄ → Cl* + SiFCl₃. Si goes to a terminal F of the same Hf atom.", "r²SCAN+rVV10": 0.24, "HSE06-D3(BJ)": 0.27, "rev-vdW-DF2": 0.42, "RPBE": 1.44, "ωB97M-V": 0.24}, {"member": "HfF₄(100) with one added HfF₄ unit", "note": "F* + SiCl₄ → Cl* + SiFCl₃. Si goes to a terminal F of the same Hf atom. Its starting surface lies 0.1 eV above its lowest form. Its own record lists a doubt.", "r²SCAN+rVV10": 0.06, "HSE06-D3(BJ)": 0.12, "rev-vdW-DF2": 0.24, "RPBE": 1.11, "ωB97M-V": 0.08}, {"member": "InF₃(01-12)", "note": "F* + SiCl₄ → Cl* + SiFCl₃. Si goes to a bridging F of the same In atom.", "r²SCAN+rVV10": -0.13, "HSE06-D3(BJ)": -0.1, "rev-vdW-DF2": 0.0, "RPBE": 0.91, "ωB97M-V": -0.12}, {"member": "LaF₃(0001)", "note": "F* + SiCl₄ → Cl* + SiFCl₃. Si goes to a bridging F of the same La atom. Its own record lists a doubt.", "r²SCAN+rVV10": -0.26, "HSE06-D3(BJ)": -0.4, "rev-vdW-DF2": -0.04, "RPBE": 0.99, "ωB97M-V": -0.31}, {"member": "LiF(100)", "note": "F* + SiCl₄ → Cl* + SiFCl₃. Si goes to a bridging F of the same Li atom. The Si–F bond is already made at the path's start, so its saddle is only a later part's, and an earlier one may lie higher. No path was converged up to one of its minima, so a higher saddle may lie there. In r²SCAN+rVV10 another proposed path, which wasn't followed, has a saddle 0.4 eV lower. Its own record lists a doubt.", "r²SCAN+rVV10": 0.57, "HSE06-D3(BJ)": 0.28, "rev-vdW-DF2": 0.69, "RPBE": 1.33, "ωB97M-V": 0.59}, {"member": "MgF₂(110)", "note": "F* + SiCl₄ → Cl* + SiFCl₃. Si goes to a bridging F that isn't bonded to that Mg atom. Once the gas had left, the ligand moved to another atom.", "r²SCAN+rVV10": -0.03, "HSE06-D3(BJ)": -0.1, "rev-vdW-DF2": 0.11, "RPBE": 1.05, "ωB97M-V": -0.04}, {"member": "ScF₃(100) at its fivefold site", "note": "F* + SiCl₄ → Cl* + SiFCl₃. Si goes to a terminal F that isn't bonded to that Sc atom.", "r²SCAN+rVV10": -0.37, "HSE06-D3(BJ)": -0.32, "rev-vdW-DF2": -0.17, "RPBE": 0.96, "ωB97M-V": -0.4}, {"member": "ScF₃(100) at its sixfold site", "note": "F* + SiCl₄ → Cl* + SiFCl₃. Si goes to a terminal F of the same Sc atom.", "r²SCAN+rVV10": -0.37, "HSE06-D3(BJ)": -0.23, "rev-vdW-DF2": -0.06, "RPBE": 1.17, "ωB97M-V": -0.4}, {"member": "SnF₄(001)", "note": "F* + SiCl₄ → Cl* + SiFCl₃. Si goes to a terminal F of the same Sn atom.", "r²SCAN+rVV10": 0.65, "HSE06-D3(BJ)": 0.76, "rev-vdW-DF2": 0.72, "RPBE": 1.74, "ωB97M-V": 0.7}, {"member": "YF₃(010)", "note": "F* + SiCl₄ → Cl* + SiFCl₃. Si goes to a bridging F of the same Y atom.", "r²SCAN+rVV10": 0.22, "HSE06-D3(BJ)": 0.12, "rev-vdW-DF2": 0.4, "RPBE": 1.4, "ωB97M-V": 0.24}, {"member": "ZnF₂(110)", "note": "F* + SiCl₄ → Cl* + SiFCl₃. Si goes to a bridging F that isn't bonded to that Zn atom.", "r²SCAN+rVV10": -0.17, "HSE06-D3(BJ)": -0.11, "rev-vdW-DF2": 0.0, "RPBE": 1.04, "ωB97M-V": -0.16}, {"member": "ZnF₂(110) with one added ZnF₂ unit", "note": "F* + SiCl₄ → Cl* + SiFCl₃. Si goes to a bridging F of the same Zn atom. Another pose relaxed to a reacted state, so there may be an easier way. In r²SCAN+rVV10 this path's own products lie 0.1 eV above the saddle. Its own record lists a doubt.", "r²SCAN+rVV10": -0.64, "HSE06-D3(BJ)": -0.6, "rev-vdW-DF2": -0.48, "RPBE": 0.42, "ωB97M-V": -0.61}, {"member": "amorphous AlF₃", "note": "F* + SiCl₄ → Cl* + SiFCl₃. Si goes to a terminal F of the same Al atom. No path was converged up to one of its minima, so a higher saddle may lie there. Its own record lists a doubt.", "r²SCAN+rVV10": 0.36, "HSE06-D3(BJ)": 0.41, "rev-vdW-DF2": 0.46, "RPBE": 1.14, "ωB97M-V": 0.38}, {"member": "amorphous AlOF", "note": "F* + SiCl₄ → Cl* + SiFCl₃. Si goes to a bridging F of the same Al atom. Its starting surface lies 0.2 eV above its lowest form. Its own record lists a doubt.", "HSE06-D3(BJ)": 0.4, "rev-vdW-DF2": 0.58, "RPBE": 1.88, "ωB97M-V": 0.37}, {"member": "amorphous Al₂O₃ with 7.2 F per nm²", "note": "F* + SiCl₄ → Cl* + SiFCl₃. Si goes to a terminal F of the same Al atom. It's on the prepared surface, which can rebuild to a lower form. Its own record lists a doubt.", "r²SCAN+rVV10": 0.12, "HSE06-D3(BJ)": 0.06, "rev-vdW-DF2": 0.2, "RPBE": 0.88, "ωB97M-V": 0.12}, {"member": "amorphous GaF₃", "note": "F* + SiCl₄ → Cl* + SiFCl₃. Si goes to a terminal F of the same Ga atom. Its own record lists a doubt.", "r²SCAN+rVV10": -0.14, "HSE06-D3(BJ)": -0.05, "rev-vdW-DF2": -0.01, "RPBE": 0.73, "ωB97M-V": -0.1}, {"member": "amorphous HfF₄", "note": "F* + SiCl₄ → Cl* + SiFCl₃. Si goes to a terminal F of the same Hf atom. Its own record lists a doubt.", "r²SCAN+rVV10": 0.09, "HSE06-D3(BJ)": 0.15, "rev-vdW-DF2": 0.31, "RPBE": 1.35, "ωB97M-V": 0.13}, {"member": "amorphous HfOF₂", "note": "F* + SiCl₄ → Cl* + SiFCl₃. Si goes to a bridging F of the same Hf atom. The path starts after a move of one of the surface's F, whose barrier is unknown. Its starting surface lies 0.2 eV above its lowest form. Its own record lists a doubt.", "r²SCAN+rVV10": 0.38, "HSE06-D3(BJ)": 0.3, "rev-vdW-DF2": 0.51, "RPBE": 1.45, "ωB97M-V": 0.36}, {"member": "amorphous HfO₂ with 6.7 F per nm²", "note": "F* + SiCl₄ → Cl* + SiFCl₃. Si goes to a terminal F of the same Hf atom. The whole face can rebuild to a lower form. Its starting surface lies 0.2 eV above its lowest form. Its own record lists a doubt.", "r²SCAN+rVV10": 0.13, "HSE06-D3(BJ)": 0.12, "rev-vdW-DF2": 0.3, "RPBE": 1.06, "ωB97M-V": 0.12}, {"member": "amorphous SiO₂ with 4.1 F per nm²", "note": "F* + SiCl₄ → Cl* + SiFCl₃. Si goes to a terminal F of the same Si atom. It's on the prepared surface, which can rebuild to a lower form. Its own record lists a doubt.", "r²SCAN+rVV10": 1.6, "CCSD(T) on a cluster": 1.81, "HSE06-D3(BJ)": 1.57, "rev-vdW-DF2": 1.6, "RPBE": 2.43, "ωB97M-V": 1.61}, {"member": "fluorinated anatase TiO₂(101), with 10.3 F per nm²", "note": "F* + SiCl₄ → Cl* + SiFCl₃. Si goes to a terminal F of the same Ti atom.", "r²SCAN+rVV10": 1.0, "HSE06-D3(BJ)": 1.0, "rev-vdW-DF2": 1.08, "RPBE": 2.13, "ωB97M-V": 1.11}, {"member": "fluorinated bixbyite In₂O₃(111), with 3.4 F per nm²", "note": "F* + SiCl₄ → Cl* + SiFCl₃. Si goes to a bridging F of the same In atom. Its own record lists a doubt.", "r²SCAN+rVV10": 0.26, "HSE06-D3(BJ)": 0.13, "rev-vdW-DF2": 0.47, "RPBE": 1.68, "ωB97M-V": 0.23}, {"member": "fluorinated monoclinic HfO₂(-111), with 18.3 F per nm²", "note": "F* + SiCl₄ → Cl* + SiFCl₃. Si goes to a terminal F of the same Hf atom. It's on the prepared surface, which can rebuild to a lower form. Its own record lists a doubt.", "r²SCAN+rVV10": 0.66, "HSE06-D3(BJ)": 0.59, "rev-vdW-DF2": 0.81, "RPBE": 1.97, "ωB97M-V": 0.6}, {"member": "fluorinated monoclinic ZrO₂(-111), with 18.0 F per nm²", "note": "F* + SiCl₄ → Cl* + SiFCl₃. Si goes to a terminal F that isn't bonded to that Zr atom. The path starts after a move of one of the surface's F, whose barrier is unknown. No path was converged up to one of its minima, so a higher saddle may lie there. It's on the prepared surface, which can rebuild to a lower form. Its own record lists a doubt.", "r²SCAN+rVV10": 0.46, "HSE06-D3(BJ)": 0.39, "rev-vdW-DF2": 0.69, "RPBE": 2.36, "ωB97M-V": 0.34}, {"member": "fluorinated rutile SnO₂(110), with 9.3 F per nm²", "note": "F* + SiCl₄ → Cl* + SiFCl₃. Si goes to a terminal F of the same Sn atom. Its own record lists a doubt.", "r²SCAN+rVV10": 0.69, "HSE06-D3(BJ)": 0.72, "rev-vdW-DF2": 0.77, "RPBE": 1.97}, {"member": "fluorinated wurtzite ZnO(10-10), with 11.9 F per nm²", "note": "F* + SiCl₄ → Cl* + SiFCl₃. Si goes to a bridging F of the same Zn atom. It's on the prepared surface, which can rebuild to a lower form.", "r²SCAN+rVV10": 0.02, "HSE06-D3(BJ)": 0.05, "rev-vdW-DF2": 0.23, "RPBE": 1.24, "ωB97M-V": 0.06}, {"member": "fluorinated α-Al₂O₃(0001), with 10.2 F per nm²", "note": "F* + SiCl₄ → Cl* + SiFCl₃. Si goes to a terminal F of the same Al atom. It's on the prepared surface, which can rebuild to a lower form. Its own record lists a doubt.", "r²SCAN+rVV10": 0.1, "HSE06-D3(BJ)": 0.08, "rev-vdW-DF2": 0.23, "RPBE": 1.15, "ωB97M-V": 0.11}, {"member": "fluorinated α-Al₂O₃(0001), with 15.3 F per nm²", "note": "F* + SiCl₄ → Cl* + SiFCl₃. Si goes to a bridging F of the same Al atom. The path also pulls the metal atom from its site. No path was converged up to one of its minima, so a higher saddle may lie there. Its path ends far above the lowest product."}, {"member": "fluorinated β-Ga₂O₃(010), with 11.6 F per nm²", "note": "F* + SiCl₄ → Cl* + SiFCl₃. Si goes to a terminal F that isn't bonded to that Ga atom. The Si–F bond forms before the path's start. A rough scan in DFT found no higher saddle on the way into that adduct. Once the gas had left, the ligand moved to another atom. It's on the prepared surface, which can rebuild to a lower form. Its own record lists a doubt.", "r²SCAN+rVV10": -0.37, "HSE06-D3(BJ)": -0.31, "rev-vdW-DF2": -0.13, "RPBE": 1.08, "ωB97M-V": -0.33}, {"member": "α-AlF₃(01-12) at its fivefold site", "note": "F* + SiCl₄ → Cl* + SiFCl₃. Si goes to a terminal F that isn't bonded to that Al atom. In r²SCAN+rVV10 this path's own products lie 0.2 eV above the saddle. Once the gas had left, the ligand moved to another atom.", "r²SCAN+rVV10": -0.42, "HSE06-D3(BJ)": -0.26, "rev-vdW-DF2": -0.15, "RPBE": 1.22, "ωB97M-V": -0.41}, {"member": "α-AlF₃(01-12) at its sixfold site", "note": "F* + SiCl₄ → Cl* + SiFCl₃. Si goes to a terminal F of the same Al atom. The path starts after a move of one of the surface's F, whose barrier is unknown. No path was converged up to one of its minima, so a higher saddle may lie there. Its path's highest saddle is another motion's."}, {"member": "α-AlF₃(01-12) with one added AlF₃ unit", "note": "F* + SiCl₄ → Cl* + SiFCl₃. Si goes to a bridging F of the same Al atom. In r²SCAN+rVV10 this path's own products lie 0.2 eV above the saddle. No path was converged up to one of its minima, so a higher saddle may lie there. Its own record lists a doubt.", "r²SCAN+rVV10": 0.54, "HSE06-D3(BJ)": 0.62, "rev-vdW-DF2": 0.67, "RPBE": 1.78, "ωB97M-V": 0.49}, {"member": "α-AlF₃(11-20)", "note": "F* + SiCl₄ → Cl* + SiFCl₃. Si goes to a terminal F of the same Al atom. In r²SCAN+rVV10 this path's own products lie 0.2 eV above the saddle.", "r²SCAN+rVV10": -0.48, "HSE06-D3(BJ)": -0.34, "rev-vdW-DF2": -0.18, "RPBE": 1.07, "ωB97M-V": -0.43}, {"member": "α-cristobalite SiO₂(101) with 4.9 F per nm²", "note": "F* + SiCl₄ → Cl* + SiFCl₃. Si goes to a terminal F of the same Si atom.", "r²SCAN+rVV10": 1.75, "CCSD(T) on a cluster": 1.96, "HSE06-D3(BJ)": 1.72, "rev-vdW-DF2": 1.74, "RPBE": 2.56, "ωB97M-V": 1.75}, {"member": "β-Si₃N₄(0001) with 6.0 F and 6.0 NH per nm²", "note": "F* + SiCl₄ → Cl* + SiFCl₃. Si goes to a terminal F of the same Si atom. Its own record lists a doubt.", "r²SCAN+rVV10": 2.01, "CCSD(T) on a cluster": 2.15, "HSE06-D3(BJ)": 1.93, "rev-vdW-DF2": 1.98, "RPBE": 3.18, "ωB97M-V": 1.97}, {"member": "β-ZrF₄(-111)", "note": "F* + SiCl₄ → Cl* + SiFCl₃. Si goes to a terminal F of the same Zr atom.", "r²SCAN+rVV10": 0.42, "HSE06-D3(BJ)": 0.45, "rev-vdW-DF2": 0.58, "RPBE": 1.38, "ωB97M-V": 0.47}, {"member": "β-ZrF₄(100)", "note": "F* + SiCl₄ → Cl* + SiFCl₃. Si goes to a terminal F that isn't bonded to that Zr atom. Its own record lists a doubt.", "r²SCAN+rVV10": 0.28, "HSE06-D3(BJ)": 0.33, "rev-vdW-DF2": 0.55, "RPBE": 1.84, "ωB97M-V": 0.29}, {"member": "β-ZrF₄(100) with one added ZrF₄ unit", "note": "F* + SiCl₄ → Cl* + SiFCl₃. Si goes to a terminal F of the same Zr atom. Its starting surface lies 0.1 eV above its lowest form. Its own record lists a doubt.", "r²SCAN+rVV10": 0.17, "HSE06-D3(BJ)": 0.2, "rev-vdW-DF2": 0.32, "RPBE": 1.04, "ωB97M-V": 0.21}]}, {"quantity": "the adsorption energy, in eV", "methods_and_checks": [{"for": ["CaF₂(111)", "GaF₃(01-12) at its fivefold site", "GaF₃(01-12) with one added GaF₃ unit", "GaN(0001), with three F for every four top Ga atoms", "HfF₄(100)", "HfF₄(100) with one added HfF₄ unit", "InF₃(01-12)", "LaF₃(0001)", "LiF(100)", "MgF₂(110)", "ScF₃(100) at its fivefold site", "ScF₃(100) at its sixfold site", "SnF₄(001)", "YF₃(010)", "ZnF₂(110)", "ZnF₂(110) with one added ZnF₂ unit", "amorphous AlF₃", "amorphous AlOF", "amorphous Al₂O₃ with 7.2 F per nm²", "amorphous GaF₃", "amorphous HfF₄", "amorphous HfOF₂", "amorphous HfO₂ with 6.7 F per nm²", "fluorinated anatase TiO₂(101), with 10.3 F per nm²", "fluorinated bixbyite In₂O₃(111), with 3.4 F per nm²", "fluorinated monoclinic HfO₂(-111), with 18.3 F per nm²", "fluorinated monoclinic ZrO₂(-111), with 18.0 F per nm²", "fluorinated rutile SnO₂(110), with 9.3 F per nm²", "fluorinated wurtzite ZnO(10-10), with 11.9 F per nm²", "fluorinated α-Al₂O₃(0001), with 10.2 F per nm²", "fluorinated α-Al₂O₃(0001), with 15.3 F per nm²", "fluorinated β-Ga₂O₃(010), with 11.6 F per nm²", "α-AlF₃(01-12) at its fivefold site", "α-AlF₃(01-12) at its sixfold site", "α-AlF₃(01-12) with one added AlF₃ unit", "α-AlF₃(11-20)", "β-ZrF₄(-111)", "β-ZrF₄(100)", "β-ZrF₄(100) with one added ZrF₄ unit"], "about": "A model of a step in thermal atomic layer etching. Materials and reagents are varied systematically, so this pair needn't be a known or workable etch. A star marks what is bound to the surface. Each gas is the one written molecule, though some would condense or form dimers, as those of Al and Ga do strongly. Plane-wave PAW DFT on slabs in the DFT code, with no zero-point terms. A learned potential proposed the structures, r²SCAN+rVV10 converged them, and any other method is a single point on those. This sort missed our check against the temperatures at which chlorosilanes begin to exchange Cl for F on fluoride powders, which tests only an order. Over 14 cases, the path's highest point over the free reagent in r²SCAN+rVV10 put 16 of 22 like pairs (73%) in the measured order, where the mark was 75% and chance gives 50%. No other reagent or sort of surface was tested. Si(CH₃)₄, which doesn't react, lay above SiCl₄ on 5 of the 5 fluorides that have both values, where the mark was 5 of 6. No single step's measured barrier was found. RPBE has no dispersion term, so can put a state that dispersion binds, as it does a large adsorbed molecule, far too high. The methods' agreement is therefore also counted without it. A search with twice the effort and another seed led DFT to a highest saddle or a product over 0.1 eV lower in 8 of 28 repeated cases (by up to 1.19 eV), and to another sort of outcome in 3. On bare oxides alone, it found a lower one in 4 of 7. "}, {"for": ["amorphous SiO₂ with 4.1 F per nm²", "α-cristobalite SiO₂(101) with 4.9 F per nm²", "β-Si₃N₄(0001) with 6.0 F and 6.0 NH per nm²"], "about": "A model of a step in thermal atomic layer etching. Materials and reagents are varied systematically, so this pair needn't be a known or workable etch. A star marks what is bound to the surface. Each gas is the one written molecule, though some would condense or form dimers, as those of Al and Ga do strongly. Plane-wave PAW DFT on slabs in the DFT code, with no zero-point terms. A learned potential proposed the structures, r²SCAN+rVV10 converged them, and any other method is a single point on those. This sort missed our check against the temperatures at which chlorosilanes begin to exchange Cl for F on fluoride powders, which tests only an order. Over 14 cases, the path's highest point over the free reagent in r²SCAN+rVV10 put 16 of 22 like pairs (73%) in the measured order, where the mark was 75% and chance gives 50%. No other reagent or sort of surface was tested. Si(CH₃)₄, which doesn't react, lay above SiCl₄ on 5 of the 5 fluorides that have both values, where the mark was 5 of 6. No single step's measured barrier was found. RPBE has no dispersion term, so can put a state that dispersion binds, as it does a large adsorbed molecule, far too high. The methods' agreement is therefore also counted without it. A value “on a cluster” is a hybrid's on the slab, corrected to the named method on a cluster that is cut from it, and so isn't independent of that hybrid's. A search with twice the effort and another seed led DFT to a highest saddle or a product over 0.1 eV lower in 8 of 28 repeated cases (by up to 1.19 eV), and to another sort of outcome in 3. On bare oxides alone, it found a lower one in 4 of 7. "}], "members": [{"member": "CaF₂(111)", "note": "F* + SiCl₄ → Cl* + SiFCl₃. The gas is bound as an adduct, by its Si to the surface's F.", "r²SCAN+rVV10": -0.51, "HSE06-D3(BJ)": -0.66, "rev-vdW-DF2": -0.28, "RPBE": 0.7, "ωB97M-V": -0.45}, {"member": "GaF₃(01-12) at its fivefold site", "note": "F* + SiCl₄ → Cl* + SiFCl₃.", "r²SCAN+rVV10": -0.74, "HSE06-D3(BJ)": -0.64, "rev-vdW-DF2": -0.54, "ωB97M-V": -0.69}, {"member": "GaF₃(01-12) with one added GaF₃ unit", "note": "F* + SiCl₄ → Cl* + SiFCl₃. Its own record lists a doubt.", "r²SCAN+rVV10": -0.71, "HSE06-D3(BJ)": -0.62, "rev-vdW-DF2": -0.52, "RPBE": 0.47, "ωB97M-V": -0.67}, {"member": "GaN(0001), with three F for every four top Ga atoms", "note": "F* + SiCl₄ → Cl* + SiFCl₃. The gas is bound as an adduct, by its Si to the surface's F. Its own record lists a doubt. ", "r²SCAN+rVV10": -0.99, "HSE06-D3(BJ)": -1.0, "rev-vdW-DF2": -0.67, "RPBE": 0.75, "ωB97M-V": -1.0}, {"member": "HfF₄(100)", "note": "F* + SiCl₄ → Cl* + SiFCl₃.", "r²SCAN+rVV10": -0.6, "HSE06-D3(BJ)": -0.57, "rev-vdW-DF2": -0.38, "RPBE": 0.64, "ωB97M-V": -0.62}, {"member": "HfF₄(100) with one added HfF₄ unit", "note": "F* + SiCl₄ → Cl* + SiFCl₃. Its starting surface lies 0.1 eV above its lowest form. Its own record lists a doubt.", "r²SCAN+rVV10": -0.61, "HSE06-D3(BJ)": -0.56, "rev-vdW-DF2": -0.38, "RPBE": 0.74, "ωB97M-V": -0.65}, {"member": "InF₃(01-12)", "note": "F* + SiCl₄ → Cl* + SiFCl₃.", "r²SCAN+rVV10": -0.47, "HSE06-D3(BJ)": -0.47, "rev-vdW-DF2": -0.34, "RPBE": 0.37, "ωB97M-V": -0.46}, {"member": "LaF₃(0001)", "note": "F* + SiCl₄ → Cl* + SiFCl₃. The gas is bound as an adduct, by its Si to the surface's F. Its own record lists a doubt.", "r²SCAN+rVV10": -0.63, "HSE06-D3(BJ)": -0.76, "rev-vdW-DF2": -0.42, "RPBE": 0.73, "ωB97M-V": -0.7}, {"member": "LiF(100)", "note": "F* + SiCl₄ → Cl* + SiFCl₃. Its own record lists a doubt.", "r²SCAN+rVV10": -0.41, "HSE06-D3(BJ)": -0.65, "rev-vdW-DF2": -0.3, "RPBE": 0.27, "ωB97M-V": -0.4}, {"member": "MgF₂(110)", "note": "F* + SiCl₄ → Cl* + SiFCl₃. Once the gas had left, the ligand moved to another atom.", "r²SCAN+rVV10": -0.73, "HSE06-D3(BJ)": -0.81, "rev-vdW-DF2": -0.57, "RPBE": 0.23, "ωB97M-V": -0.71}, {"member": "ScF₃(100) at its fivefold site", "note": "F* + SiCl₄ → Cl* + SiFCl₃.", "r²SCAN+rVV10": -0.67, "HSE06-D3(BJ)": -0.68, "rev-vdW-DF2": -0.51, "RPBE": 0.23, "ωB97M-V": -0.67}, {"member": "ScF₃(100) at its sixfold site", "note": "F* + SiCl₄ → Cl* + SiFCl₃.", "r²SCAN+rVV10": -0.67, "HSE06-D3(BJ)": -0.68, "rev-vdW-DF2": -0.51, "RPBE": 0.25, "ωB97M-V": -0.67}, {"member": "SnF₄(001)", "note": "F* + SiCl₄ → Cl* + SiFCl₃.", "r²SCAN+rVV10": -0.36, "HSE06-D3(BJ)": -0.33, "rev-vdW-DF2": -0.23, "RPBE": 0.42, "ωB97M-V": -0.35}, {"member": "YF₃(010)", "note": "F* + SiCl₄ → Cl* + SiFCl₃.", "r²SCAN+rVV10": -0.54, "HSE06-D3(BJ)": -0.6, "rev-vdW-DF2": -0.39, "RPBE": 0.39, "ωB97M-V": -0.55}, {"member": "ZnF₂(110)", "note": "F* + SiCl₄ → Cl* + SiFCl₃.", "r²SCAN+rVV10": -0.83, "HSE06-D3(BJ)": -0.76, "rev-vdW-DF2": -0.61, "RPBE": 0.37, "ωB97M-V": -0.76}, {"member": "ZnF₂(110) with one added ZnF₂ unit", "note": "F* + SiCl₄ → Cl* + SiFCl₃. Its own record lists a doubt.", "r²SCAN+rVV10": -0.81, "HSE06-D3(BJ)": -0.74, "rev-vdW-DF2": -0.59, "RPBE": 0.39, "ωB97M-V": -0.73}, {"member": "amorphous AlF₃", "note": "F* + SiCl₄ → Cl* + SiFCl₃. Its own record lists a doubt.", "r²SCAN+rVV10": -0.74, "HSE06-D3(BJ)": -0.74, "rev-vdW-DF2": -0.58, "RPBE": 0.19, "ωB97M-V": -0.71}, {"member": "amorphous AlOF", "note": "No reliable value was found."}, {"member": "amorphous Al₂O₃ with 7.2 F per nm²", "note": "F* + SiCl₄ → Cl* + SiFCl₃. It's on the prepared surface, which can rebuild to a lower form. Its own record lists a doubt.", "r²SCAN+rVV10": -0.53, "HSE06-D3(BJ)": -0.66, "rev-vdW-DF2": -0.45, "RPBE": 0.21, "ωB97M-V": -0.57}, {"member": "amorphous GaF₃", "note": "F* + SiCl₄ → Cl* + SiFCl₃. Its own record lists a doubt.", "r²SCAN+rVV10": -0.52, "HSE06-D3(BJ)": -0.58, "rev-vdW-DF2": -0.43, "RPBE": 0.3, "ωB97M-V": -0.52}, {"member": "amorphous HfF₄", "note": "F* + SiCl₄ → Cl* + SiFCl₃. Its own record lists a doubt.", "r²SCAN+rVV10": -0.52, "HSE06-D3(BJ)": -0.57, "rev-vdW-DF2": -0.4, "RPBE": 0.32, "ωB97M-V": -0.54}, {"member": "amorphous HfOF₂", "note": "F* + SiCl₄ → Cl* + SiFCl₃. Its starting surface lies 0.2 eV above its lowest form. Its own record lists a doubt.", "r²SCAN+rVV10": -0.71, "HSE06-D3(BJ)": -0.68, "rev-vdW-DF2": -0.43, "RPBE": 0.7, "ωB97M-V": -0.71}, {"member": "amorphous HfO₂ with 6.7 F per nm²", "note": "F* + SiCl₄ → Cl* + SiFCl₃. The whole face can rebuild to a lower form. Its starting surface lies 0.2 eV above its lowest form. Its own record lists a doubt.", "r²SCAN+rVV10": -0.76, "HSE06-D3(BJ)": -0.94, "rev-vdW-DF2": -0.6, "RPBE": 0.33, "ωB97M-V": -0.83}, {"member": "amorphous SiO₂ with 4.1 F per nm²", "note": "F* + SiCl₄ → Cl* + SiFCl₃. It's on the prepared surface, which can rebuild to a lower form. Its own record lists a doubt.", "r²SCAN+rVV10": -0.53, "CCSD(T) on a cluster": -0.55, "HSE06-D3(BJ)": -0.66, "rev-vdW-DF2": -0.45, "RPBE": 0.4, "ωB97M-V": -0.57}, {"member": "fluorinated anatase TiO₂(101), with 10.3 F per nm²", "note": "F* + SiCl₄ → Cl* + SiFCl₃.", "r²SCAN+rVV10": -0.36, "HSE06-D3(BJ)": -0.48, "rev-vdW-DF2": -0.28, "RPBE": 0.25, "ωB97M-V": -0.37}, {"member": "fluorinated bixbyite In₂O₃(111), with 3.4 F per nm²", "note": "No reliable value was found."}, {"member": "fluorinated monoclinic HfO₂(-111), with 18.3 F per nm²", "note": "F* + SiCl₄ → Cl* + SiFCl₃. It's on the prepared surface, which can rebuild to a lower form. Its own record lists a doubt.", "r²SCAN+rVV10": -0.46, "HSE06-D3(BJ)": -0.58, "rev-vdW-DF2": -0.35, "RPBE": 0.33, "ωB97M-V": -0.5}, {"member": "fluorinated monoclinic ZrO₂(-111), with 18.0 F per nm²", "note": "F* + SiCl₄ → Cl* + SiFCl₃. It's on the prepared surface, which can rebuild to a lower form. Its own record lists a doubt.", "r²SCAN+rVV10": -0.45, "HSE06-D3(BJ)": -0.59, "rev-vdW-DF2": -0.35, "RPBE": 0.32, "ωB97M-V": -0.49}, {"member": "fluorinated rutile SnO₂(110), with 9.3 F per nm²", "note": "F* + SiCl₄ → Cl* + SiFCl₃. Its own record lists a doubt.", "r²SCAN+rVV10": -0.45, "HSE06-D3(BJ)": -0.53, "rev-vdW-DF2": -0.34, "RPBE": 0.29}, {"member": "fluorinated wurtzite ZnO(10-10), with 11.9 F per nm²", "note": "F* + SiCl₄ → Cl* + SiFCl₃. It's on the prepared surface, which can rebuild to a lower form.", "r²SCAN+rVV10": -0.54, "HSE06-D3(BJ)": -0.56, "rev-vdW-DF2": -0.38, "RPBE": 0.41, "ωB97M-V": -0.53}, {"member": "fluorinated α-Al₂O₃(0001), with 10.2 F per nm²", "note": "F* + SiCl₄ → Cl* + SiFCl₃. It's on the prepared surface, which can rebuild to a lower form. Its own record lists a doubt.", "r²SCAN+rVV10": -0.39, "HSE06-D3(BJ)": -0.42, "rev-vdW-DF2": -0.24, "RPBE": 0.46, "ωB97M-V": -0.4}, {"member": "fluorinated α-Al₂O₃(0001), with 15.3 F per nm²", "note": "F* + SiCl₄ → Cl* + SiFCl₃. Its own record lists a doubt.", "r²SCAN+rVV10": -0.32, "rev-vdW-DF2": -0.27, "RPBE": 0.19, "ωB97M-V": -0.35}, {"member": "fluorinated β-Ga₂O₃(010), with 11.6 F per nm²", "note": "F* + SiCl₄ → Cl* + SiFCl₃. The gas is bound as an adduct, by its Si to the surface's F. Once the gas had left, the ligand moved to another atom. It's on the prepared surface, which can rebuild to a lower form. Its own record lists a doubt.", "r²SCAN+rVV10": -0.78, "HSE06-D3(BJ)": -0.72, "rev-vdW-DF2": -0.51, "RPBE": 0.68, "ωB97M-V": -0.73}, {"member": "α-AlF₃(01-12) at its fivefold site", "note": "F* + SiCl₄ → Cl* + SiFCl₃. Once the gas had left, the ligand moved to another atom.", "r²SCAN+rVV10": -0.69, "HSE06-D3(BJ)": -0.64, "rev-vdW-DF2": -0.52, "RPBE": 0.39, "ωB97M-V": -0.67}, {"member": "α-AlF₃(01-12) at its sixfold site", "note": "F* + SiCl₄ → Cl* + SiFCl₃. Its own record lists a doubt.", "r²SCAN+rVV10": -0.69, "HSE06-D3(BJ)": -0.64, "rev-vdW-DF2": -0.52, "RPBE": 0.39, "ωB97M-V": -0.67}, {"member": "α-AlF₃(01-12) with one added AlF₃ unit", "note": "F* + SiCl₄ → Cl* + SiFCl₃. Its own record lists a doubt.", "r²SCAN+rVV10": -0.71, "HSE06-D3(BJ)": -0.67, "rev-vdW-DF2": -0.53, "RPBE": 0.46, "ωB97M-V": -0.7}, {"member": "α-AlF₃(11-20)", "note": "F* + SiCl₄ → Cl* + SiFCl₃.", "r²SCAN+rVV10": -0.78, "HSE06-D3(BJ)": -0.69, "rev-vdW-DF2": -0.56, "RPBE": 0.39, "ωB97M-V": -0.76}, {"member": "α-cristobalite SiO₂(101) with 4.9 F per nm²", "note": "F* + SiCl₄ → Cl* + SiFCl₃.", "r²SCAN+rVV10": -0.37, "CCSD(T) on a cluster": -0.37, "HSE06-D3(BJ)": -0.42, "rev-vdW-DF2": -0.3, "RPBE": 0.25, "ωB97M-V": -0.39}, {"member": "β-Si₃N₄(0001) with 6.0 F and 6.0 NH per nm²", "note": "F* + SiCl₄ → Cl* + SiFCl₃. Its own record lists a doubt.", "r²SCAN+rVV10": -0.39, "CCSD(T) on a cluster": -0.4, "HSE06-D3(BJ)": -0.46, "rev-vdW-DF2": -0.32, "RPBE": 0.24, "ωB97M-V": -0.42}, {"member": "β-ZrF₄(-111)", "note": "F* + SiCl₄ → Cl* + SiFCl₃.", "r²SCAN+rVV10": -0.55, "HSE06-D3(BJ)": -0.59, "rev-vdW-DF2": -0.39, "RPBE": 0.45, "ωB97M-V": -0.56}, {"member": "β-ZrF₄(100)", "note": "F* + SiCl₄ → Cl* + SiFCl₃. Its own record lists a doubt.", "r²SCAN+rVV10": -0.56, "HSE06-D3(BJ)": -0.55, "rev-vdW-DF2": -0.35, "RPBE": 0.68, "ωB97M-V": -0.57}, {"member": "β-ZrF₄(100) with one added ZrF₄ unit", "note": "F* + SiCl₄ → Cl* + SiFCl₃. Its starting surface lies 0.1 eV above its lowest form. Its own record lists a doubt.", "r²SCAN+rVV10": -0.6, "HSE06-D3(BJ)": -0.56, "rev-vdW-DF2": -0.38, "RPBE": 0.72, "ωB97M-V": -0.62}]}, {"quantity": "the reaction energy, in eV", "methods_and_checks": [{"for": ["CaF₂(111)", "GaF₃(01-12) at its fivefold site", "GaF₃(01-12) with one added GaF₃ unit", "GaN(0001), with three F for every four top Ga atoms", "HfF₄(100)", "HfF₄(100) with one added HfF₄ unit", "InF₃(01-12)", "LaF₃(0001)", "LiF(100)", "MgF₂(110)", "ScF₃(100) at its fivefold site", "ScF₃(100) at its sixfold site", "SnF₄(001)", "YF₃(010)", "ZnF₂(110)", "ZnF₂(110) with one added ZnF₂ unit", "amorphous AlF₃", "amorphous AlOF", "amorphous Al₂O₃ with 7.2 F per nm²", "amorphous GaF₃", "amorphous HfF₄", "amorphous HfOF₂", "amorphous HfO₂ with 6.7 F per nm²", "fluorinated anatase TiO₂(101), with 10.3 F per nm²", "fluorinated bixbyite In₂O₃(111), with 3.4 F per nm²", "fluorinated monoclinic HfO₂(-111), with 18.3 F per nm²", "fluorinated monoclinic ZrO₂(-111), with 18.0 F per nm²", "fluorinated rutile SnO₂(110), with 9.3 F per nm²", "fluorinated wurtzite ZnO(10-10), with 11.9 F per nm²", "fluorinated α-Al₂O₃(0001), with 10.2 F per nm²", "fluorinated α-Al₂O₃(0001), with 15.3 F per nm²", "fluorinated β-Ga₂O₃(010), with 11.6 F per nm²", "α-AlF₃(01-12) at its fivefold site", "α-AlF₃(01-12) at its sixfold site", "α-AlF₃(01-12) with one added AlF₃ unit", "α-AlF₃(11-20)", "β-ZrF₄(-111)", "β-ZrF₄(100)", "β-ZrF₄(100) with one added ZrF₄ unit"], "about": "A model of a step in thermal atomic layer etching. Materials and reagents are varied systematically, so this pair needn't be a known or workable etch. A star marks what is bound to the surface. Each gas is the one written molecule, though some would condense or form dimers, as those of Al and Ga do strongly. Plane-wave PAW DFT on slabs in the DFT code, with no zero-point terms. A learned potential proposed the structures, r²SCAN+rVV10 converged them, and any other method is a single point on those. This sort missed our check against the temperatures at which chlorosilanes begin to exchange Cl for F on fluoride powders, which tests only an order. Over 14 cases, the path's highest point over the free reagent in r²SCAN+rVV10 put 16 of 22 like pairs (73%) in the measured order, where the mark was 75% and chance gives 50%. No other reagent or sort of surface was tested. Si(CH₃)₄, which doesn't react, lay above SiCl₄ on 5 of the 5 fluorides that have both values, where the mark was 5 of 6. No single step's measured barrier was found. RPBE has no dispersion term, so can put a state that dispersion binds, as it does a large adsorbed molecule, far too high. The methods' agreement is therefore also counted without it. A search with twice the effort and another seed led DFT to a highest saddle or a product over 0.1 eV lower in 8 of 28 repeated cases (by up to 1.19 eV), and to another sort of outcome in 3. On bare oxides alone, it found a lower one in 4 of 7. "}, {"for": ["amorphous SiO₂ with 4.1 F per nm²", "α-cristobalite SiO₂(101) with 4.9 F per nm²", "β-Si₃N₄(0001) with 6.0 F and 6.0 NH per nm²"], "about": "A model of a step in thermal atomic layer etching. Materials and reagents are varied systematically, so this pair needn't be a known or workable etch. A star marks what is bound to the surface. Each gas is the one written molecule, though some would condense or form dimers, as those of Al and Ga do strongly. Plane-wave PAW DFT on slabs in the DFT code, with no zero-point terms. A learned potential proposed the structures, r²SCAN+rVV10 converged them, and any other method is a single point on those. This sort missed our check against the temperatures at which chlorosilanes begin to exchange Cl for F on fluoride powders, which tests only an order. Over 14 cases, the path's highest point over the free reagent in r²SCAN+rVV10 put 16 of 22 like pairs (73%) in the measured order, where the mark was 75% and chance gives 50%. No other reagent or sort of surface was tested. Si(CH₃)₄, which doesn't react, lay above SiCl₄ on 5 of the 5 fluorides that have both values, where the mark was 5 of 6. No single step's measured barrier was found. RPBE has no dispersion term, so can put a state that dispersion binds, as it does a large adsorbed molecule, far too high. The methods' agreement is therefore also counted without it. A value “on a cluster” is a hybrid's on the slab, corrected to the named method on a cluster that is cut from it, and so isn't independent of that hybrid's. A search with twice the effort and another seed led DFT to a highest saddle or a product over 0.1 eV lower in 8 of 28 repeated cases (by up to 1.19 eV), and to another sort of outcome in 3. On bare oxides alone, it found a lower one in 4 of 7. "}], "members": [{"member": "CaF₂(111)", "note": "F* + SiCl₄ → Cl* + SiFCl₃.", "r²SCAN+rVV10": -0.73, "HSE06-D3(BJ)": -0.76, "rev-vdW-DF2": -0.59, "RPBE": -0.45, "ωB97M-V": -0.72}, {"member": "GaF₃(01-12) at its fivefold site", "note": "No reliable value was found."}, {"member": "GaF₃(01-12) with one added GaF₃ unit", "note": "F* + SiCl₄ → Cl* + SiFCl₃. The surface after is in the lowest form that was found with the ligand on that atom, and not the path's own. Its own record lists a doubt.", "r²SCAN+rVV10": -0.85, "rev-vdW-DF2": -0.82, "RPBE": -0.79, "HSE06-D3(BJ)": -0.85, "ωB97M-V": -0.88}, {"member": "GaN(0001), with three F for every four top Ga atoms", "note": "F* + SiCl₄ → Cl* + SiFCl₃. The surface after is in the lowest form that was found with the ligand on that atom, and not the path's own. In that form, a ligand is mainly bonded to a neighbouring Ga atom. Its own record lists a doubt.", "r²SCAN+rVV10": -0.99, "rev-vdW-DF2": -0.95, "RPBE": -0.77, "HSE06-D3(BJ)": -1.08, "ωB97M-V": -0.99}, {"member": "HfF₄(100)", "note": "F* + SiCl₄ → Cl* + SiFCl₃.", "r²SCAN+rVV10": -0.3, "HSE06-D3(BJ)": -0.29, "rev-vdW-DF2": -0.23, "RPBE": -0.1, "ωB97M-V": -0.3}, {"member": "HfF₄(100) with one added HfF₄ unit", "note": "F* + SiCl₄ → Cl* + SiFCl₃. The surfaces before and after are each in the lowest form that was found with the ligand on that atom, and not the path's own. Any moves count from a rebuilt surface, 0.09 eV below the prepared one in r²SCAN+rVV10, in which the Hf atom has 6 F as neighbours. r²SCAN+rVV10 chose those forms, and in rev-vdW-DF2, RPBE and HSE06-D3(BJ) the path's own starting surface is lower, and in RPBE the path's own product is lower. Its own record lists a doubt.", "r²SCAN+rVV10": -0.32, "rev-vdW-DF2": -0.23, "RPBE": -0.17, "HSE06-D3(BJ)": -0.29, "ωB97M-V": -0.3}, {"member": "InF₃(01-12)", "note": "F* + SiCl₄ → Cl* + SiFCl₃.", "r²SCAN+rVV10": -0.86, "HSE06-D3(BJ)": -0.88, "rev-vdW-DF2": -0.83, "RPBE": -0.68, "ωB97M-V": -0.85}, {"member": "LaF₃(0001)", "note": "F* + SiCl₄ → Cl* + SiFCl₃. Its own record lists a doubt.", "r²SCAN+rVV10": -0.7, "HSE06-D3(BJ)": -0.73, "rev-vdW-DF2": -0.58, "RPBE": -0.4, "ωB97M-V": -0.74}, {"member": "LiF(100)", "note": "F* + SiCl₄ → Cl* + SiFCl₃. Its own record lists a doubt.", "r²SCAN+rVV10": -0.25, "HSE06-D3(BJ)": -0.34, "rev-vdW-DF2": -0.12, "RPBE": -0.02, "ωB97M-V": -0.27}, {"member": "MgF₂(110)", "note": "F* + SiCl₄ → Cl* + SiFCl₃. Once the gas had left, the ligand moved to another atom. A first search with the ligand held on the reacting atom put it 0.5 eV higher in r²SCAN+rVV10.", "r²SCAN+rVV10": -0.19, "HSE06-D3(BJ)": -0.21, "rev-vdW-DF2": -0.06, "RPBE": 0.07, "ωB97M-V": -0.2}, {"member": "ScF₃(100) at its fivefold site", "note": "F* + SiCl₄ → Cl* + SiFCl₃.", "r²SCAN+rVV10": -0.5, "HSE06-D3(BJ)": -0.39, "rev-vdW-DF2": -0.35, "RPBE": -0.14, "ωB97M-V": -0.54}, {"member": "ScF₃(100) at its sixfold site", "note": "F* + SiCl₄ → Cl* + SiFCl₃.", "r²SCAN+rVV10": -0.5, "HSE06-D3(BJ)": -0.39, "rev-vdW-DF2": -0.35, "RPBE": -0.14, "ωB97M-V": -0.54}, {"member": "SnF₄(001)", "note": "F* + SiCl₄ → Cl* + SiFCl₃.", "r²SCAN+rVV10": -0.84, "HSE06-D3(BJ)": -0.86, "rev-vdW-DF2": -0.81, "RPBE": -0.67, "ωB97M-V": -0.88}, {"member": "YF₃(010)", "note": "F* + SiCl₄ → Cl* + SiFCl₃.", "r²SCAN+rVV10": -0.42, "HSE06-D3(BJ)": -0.43, "rev-vdW-DF2": -0.32, "RPBE": -0.16}, {"member": "ZnF₂(110)", "note": "F* + SiCl₄ → Cl* + SiFCl₃.", "r²SCAN+rVV10": -0.8, "HSE06-D3(BJ)": -0.73, "rev-vdW-DF2": -0.77, "RPBE": -0.54, "ωB97M-V": -0.81}, {"member": "ZnF₂(110) with one added ZnF₂ unit", "note": "F* + SiCl₄ → Cl* + SiFCl₃. The surface after is in the lowest form that was found with the ligand on that atom, and not the path's own. r²SCAN+rVV10 chose that product, and in RPBE the path's own is lower. Its own record lists a doubt.", "r²SCAN+rVV10": -0.95, "rev-vdW-DF2": -0.91, "RPBE": -0.79, "HSE06-D3(BJ)": -0.96, "ωB97M-V": -0.95}, {"member": "amorphous AlF₃", "note": "F* + SiCl₄ → Cl* + SiFCl₃. Its own record lists a doubt.", "r²SCAN+rVV10": -0.22, "HSE06-D3(BJ)": -0.2, "rev-vdW-DF2": -0.16, "RPBE": -0.14, "ωB97M-V": -0.23}, {"member": "amorphous AlOF", "note": "F* + SiCl₄ → Cl* + SiFCl₃. The surfaces before and after are each in the lowest form that was found with the ligand on that atom, and not the path's own. In that form, 1 of the surface's own O has changed site. That state's energy includes this, on which the methods can differ much. Any moves count from a rebuilt surface, 0.21 eV below the prepared one in r²SCAN+rVV10, in which the Al atom has 4 F and 2 O as neighbours. An O and an F have also traded sites about 5 Å from that atom, which gives 0.05 eV of that gain. Its own record lists a doubt.", "r²SCAN+rVV10": -0.26, "rev-vdW-DF2": -0.15, "RPBE": -0.06, "HSE06-D3(BJ)": -0.26, "ωB97M-V": -0.25}, {"member": "amorphous Al₂O₃ with 7.2 F per nm²", "note": "F* + SiCl₄ → Cl* + SiFCl₃. It's on the prepared surface, which can rebuild to a lower form. Its own record lists a doubt.", "r²SCAN+rVV10": -0.31, "HSE06-D3(BJ)": -0.31, "rev-vdW-DF2": -0.24, "RPBE": -0.17, "ωB97M-V": -0.32}, {"member": "amorphous GaF₃", "note": "F* + SiCl₄ → Cl* + SiFCl₃. Its own record lists a doubt.", "r²SCAN+rVV10": -0.9, "HSE06-D3(BJ)": -0.89, "rev-vdW-DF2": -0.86, "RPBE": -0.79, "ωB97M-V": -0.92}, {"member": "amorphous HfF₄", "note": "F* + SiCl₄ → Cl* + SiFCl₃. Its own record lists a doubt.", "r²SCAN+rVV10": -0.36, "HSE06-D3(BJ)": -0.33, "rev-vdW-DF2": -0.26, "RPBE": -0.13, "ωB97M-V": -0.35}, {"member": "amorphous HfOF₂", "note": "F* + SiCl₄ → Cl* + SiFCl₃. The surfaces before and after are each in the lowest form that was found with the ligand on that atom, and not the path's own. Any moves count from a rebuilt surface, 0.24 eV below the prepared one in r²SCAN+rVV10, in which the Hf atom has moved 2.1 Å and has 6 F and 1 O as neighbours. r²SCAN+rVV10 chose those forms, and in RPBE the path's own starting surface is lower, and in RPBE the path's own product is lower. Its own record lists a doubt.", "r²SCAN+rVV10": -0.3, "rev-vdW-DF2": -0.22, "RPBE": -0.16, "HSE06-D3(BJ)": -0.29, "ωB97M-V": -0.29}, {"member": "amorphous HfO₂ with 6.7 F per nm²", "note": "F* + SiCl₄ → Cl* + SiFCl₃. The whole face can rebuild to a lower form. The surfaces before and after are each in the lowest form that was found with the ligand on that atom, and not the path's own. Any moves count from a rebuilt surface, 0.21 eV below the prepared one in r²SCAN+rVV10, in which the Hf atom has 5 F and 1 O as neighbours. An O and an F beside that atom have traded sites. Its own record lists a doubt.", "r²SCAN+rVV10": -0.34, "rev-vdW-DF2": -0.3, "RPBE": -0.19, "HSE06-D3(BJ)": -0.4, "ωB97M-V": -0.34}, {"member": "amorphous SiO₂ with 4.1 F per nm²", "note": "F* + SiCl₄ → Cl* + SiFCl₃. It's on the prepared surface, which can rebuild to a lower form. Its own record lists a doubt.", "r²SCAN+rVV10": 0.03, "CCSD(T) on a cluster": 0.05, "HSE06-D3(BJ)": 0.03, "rev-vdW-DF2": 0.04, "RPBE": 0.06, "ωB97M-V": 0.02}, {"member": "fluorinated anatase TiO₂(101), with 10.3 F per nm²", "note": "F* + SiCl₄ → Cl* + SiFCl₃.", "r²SCAN+rVV10": -0.33, "HSE06-D3(BJ)": -0.34, "rev-vdW-DF2": -0.3, "RPBE": -0.15, "ωB97M-V": -0.28}, {"member": "fluorinated bixbyite In₂O₃(111), with 3.4 F per nm²", "note": "F* + SiCl₄ → Cl* + SiFCl₃. Its own record lists a doubt. ", "r²SCAN+rVV10": -0.93, "HSE06-D3(BJ)": -1.01, "rev-vdW-DF2": -0.84, "RPBE": -0.64, "ωB97M-V": -0.95}, {"member": "fluorinated monoclinic HfO₂(-111), with 18.3 F per nm²", "note": "F* + SiCl₄ → Cl* + SiFCl₃. It's on the prepared surface, which can rebuild to a lower form. The surface after is in the lowest form that was found with the ligand on that atom, and not the path's own. Its own record lists a doubt.", "r²SCAN+rVV10": -0.12, "rev-vdW-DF2": -0.07, "RPBE": 0.1, "HSE06-D3(BJ)": -0.16, "ωB97M-V": -0.14}, {"member": "fluorinated monoclinic ZrO₂(-111), with 18.0 F per nm²", "note": "F* + SiCl₄ → Cl* + SiFCl₃. It's on the prepared surface, which can rebuild to a lower form. Its own record lists a doubt.", "r²SCAN+rVV10": -0.14, "HSE06-D3(BJ)": -0.16, "rev-vdW-DF2": -0.08, "RPBE": 0.09, "ωB97M-V": -0.12}, {"member": "fluorinated rutile SnO₂(110), with 9.3 F per nm²", "note": "F* + SiCl₄ → Cl* + SiFCl₃. Its own record lists a doubt.", "r²SCAN+rVV10": -0.77, "HSE06-D3(BJ)": -0.81, "rev-vdW-DF2": -0.73, "RPBE": -0.54}, {"member": "fluorinated wurtzite ZnO(10-10), with 11.9 F per nm²", "note": "F* + SiCl₄ → Cl* + SiFCl₃. It's on the prepared surface, which can rebuild to a lower form.", "r²SCAN+rVV10": -1.08, "HSE06-D3(BJ)": -1.08, "rev-vdW-DF2": -1.0, "RPBE": -0.88, "ωB97M-V": -1.05}, {"member": "fluorinated α-Al₂O₃(0001), with 10.2 F per nm²", "note": "F* + SiCl₄ → Cl* + SiFCl₃. It's on the prepared surface, which can rebuild to a lower form. Its own record lists a doubt.", "r²SCAN+rVV10": -0.34, "HSE06-D3(BJ)": -0.35, "rev-vdW-DF2": -0.27, "RPBE": -0.21, "ωB97M-V": -0.35}, {"member": "fluorinated α-Al₂O₃(0001), with 15.3 F per nm²", "note": "F* + SiCl₄ → Cl* + SiFCl₃. The surface after is in the lowest form that was found with the ligand on that atom, and not the path's own. Its own record lists a doubt.", "r²SCAN+rVV10": 0.61, "rev-vdW-DF2": 0.62, "RPBE": 0.83, "HSE06-D3(BJ)": 0.52, "ωB97M-V": 0.55}, {"member": "fluorinated β-Ga₂O₃(010), with 11.6 F per nm²", "note": "F* + SiCl₄ → Cl* + SiFCl₃. It's on the prepared surface, which can rebuild to a lower form. The surface after is in the lowest form that was found with the ligand on that atom, and not the path's own. Its own record lists a doubt.", "r²SCAN+rVV10": -0.93, "rev-vdW-DF2": -0.86, "RPBE": -0.68, "HSE06-D3(BJ)": -0.97, "ωB97M-V": -0.91}, {"member": "α-AlF₃(01-12) at its fivefold site", "note": "F* + SiCl₄ → Cl* + SiFCl₃. Once the gas had left, the ligand moved to another atom. A first search with the ligand held on the reacting atom put it 0.6 eV higher in r²SCAN+rVV10.", "r²SCAN+rVV10": -0.19, "HSE06-D3(BJ)": -0.18, "rev-vdW-DF2": -0.13, "RPBE": -0.05, "ωB97M-V": -0.21}, {"member": "α-AlF₃(01-12) at its sixfold site", "note": "F* + SiCl₄ → Cl* + SiFCl₃. Its own record lists a doubt.", "r²SCAN+rVV10": -0.19, "HSE06-D3(BJ)": -0.19, "rev-vdW-DF2": -0.13, "RPBE": -0.04, "ωB97M-V": -0.21}, {"member": "α-AlF₃(01-12) with one added AlF₃ unit", "note": "F* + SiCl₄ → Cl* + SiFCl₃. The surface after is in the lowest form that was found with the ligand on that atom, and not the path's own. Its own record lists a doubt.", "r²SCAN+rVV10": -0.23, "rev-vdW-DF2": -0.16, "RPBE": -0.16, "HSE06-D3(BJ)": -0.21, "ωB97M-V": -0.24}, {"member": "α-AlF₃(11-20)", "note": "F* + SiCl₄ → Cl* + SiFCl₃.", "r²SCAN+rVV10": -0.27, "HSE06-D3(BJ)": -0.25, "rev-vdW-DF2": -0.2, "RPBE": -0.09, "ωB97M-V": -0.28}, {"member": "α-cristobalite SiO₂(101) with 4.9 F per nm²", "note": "F* + SiCl₄ → Cl* + SiFCl₃.", "r²SCAN+rVV10": 0.0, "CCSD(T) on a cluster": 0.0, "HSE06-D3(BJ)": -0.02, "rev-vdW-DF2": 0.0, "RPBE": 0.06, "ωB97M-V": -0.02}, {"member": "β-Si₃N₄(0001) with 6.0 F and 6.0 NH per nm²", "note": "F* + SiCl₄ → Cl* + SiFCl₃. Its own record lists a doubt.", "r²SCAN+rVV10": 0.12, "CCSD(T) on a cluster": 0.09, "HSE06-D3(BJ)": 0.05, "rev-vdW-DF2": 0.11, "RPBE": 0.24, "ωB97M-V": 0.08}, {"member": "β-ZrF₄(-111)", "note": "F* + SiCl₄ → Cl* + SiFCl₃.", "r²SCAN+rVV10": -0.27, "HSE06-D3(BJ)": -0.24, "rev-vdW-DF2": -0.19, "RPBE": -0.11, "ωB97M-V": -0.23}, {"member": "β-ZrF₄(100)", "note": "F* + SiCl₄ → Cl* + SiFCl₃. The surface after is in the lowest form that was found with the ligand on that atom, and not the path's own. Its own record lists a doubt.", "r²SCAN+rVV10": -0.29, "rev-vdW-DF2": -0.21, "RPBE": -0.08, "HSE06-D3(BJ)": -0.26, "ωB97M-V": -0.25}, {"member": "β-ZrF₄(100) with one added ZrF₄ unit", "note": "F* + SiCl₄ → Cl* + SiFCl₃. The surfaces before and after are each in the lowest form that was found with the ligand on that atom, and not the path's own. Any moves count from a rebuilt surface, 0.06 eV below the prepared one in r²SCAN+rVV10, in which the Zr atom has 6 F as neighbours. r²SCAN+rVV10 chose those forms, and in rev-vdW-DF2, RPBE and HSE06-D3(BJ) the path's own starting surface is lower, and in rev-vdW-DF2, RPBE and HSE06-D3(BJ) the path's own product is lower. Its own record lists a doubt.", "r²SCAN+rVV10": -0.29, "rev-vdW-DF2": -0.2, "RPBE": -0.14, "HSE06-D3(BJ)": -0.25, "ωB97M-V": -0.24}]}]}